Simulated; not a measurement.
{"material": "B in Ta at 550 K", "family": "solutes at the grain boundaries of liners, plugs and other chip metals", "design": {"metal": "Ta", "solute": "B", "kelvin": 550}, "subject": "A solute's segregation to high-angle grain boundaries of a metal", "method": "The DFT code: r²SCAN with PAW at 420 eV and Gaussian smearing of 0.2 eV, extrapolated to none, with spin where the host is Co, and a starting spin on solutes that may keep one. One solute lies in a crystal of 96 to 128 atoms, or at one of three high-angle boundaries in a periodic bicrystal of 80 to 112. The learned potential PET-OMat (or PET-MAD, for Ti, and for O and F in Co, Mo and W) picks up to four sites at each, and DFT relaxes them. The boundaries' widths, the harmonic vibrations and the thermal expansion come from such a potential. White and Coghlan's isotherm combines the sites. Each energy is corrected, from DFT's stress, for the strain that the cell would release if the grain could swell or the boundary widen. The boundary's stiffness is the potential's.", "check_against_measurements": {"summary": "No usable free energy of one solute was found measured in any of these metals, so the checks are on others. On fourteen pairs in Cu, Ni, Al, Pt and Nb, the change between two solutes was 0.28 eV off, against 0.46 for predicting no change, and on ten in Fe it was 0.55 against 0.35, mostly since P and S were 1.1 and 0.7 eV too strong, with nearly every large change in the right direction. The measured values were about 0.6 of ours, so the error grows with the strength. Four pairs in hcp metals were checked, which is too few for a verdict. Ca and Y in Mg (−0.37 and −0.25 eV) were near the −0.32 and −0.27 that we derived from single boundaries' profiles (Mouhib 2024, whose own value from the peak is about −0.16, and Robson 2016). Co and Cr in Zr were too strong by 1.2 and 0.5 eV, against tracer diffusion's −0.07 and 0 (Corvalán Moya 2007), and the cause is unchecked. In an as-grown Ru film, which needn't be at equilibrium, one impurity that segregates in our calculation wasn't enriched at the boundaries (Wang and co-workers). Nothing checks the deepest site or the added volume, and the clean boundaries' energies, which the reports print, failed a check against hot metals, by threefold in W and Mo.", "properties": {"free energy of segregation to the boundaries": {"bar": "unchecked", "least_change_taken_as_resolved": "0.7 eV"}}, "failed": {"a clean boundary's energy": "an error in a change of 0.60 in the logarithm, against a bar of 0.30 and 0.50 for predicting no change"}}, "limits": "Three ordered boundaries stand for a polycrystal's. The sites fill independently, so solutes neither attract nor repel one another, beyond their own images 5 to 10 Å away. Whether the solute would dissolve or precipitate isn't tested. A site is set aside if the boundary rebuilds around it and stays so without the solute. In the small cell one grain can slide about 1 Å towards a solute. Such sites are kept, and their number is rough. A solute with no preference comes out near −0.05 eV, since the sites that are counted can make several monolayers. The boundaries in Ti, hcp Co and Au include twins or other boundaries of low energy, since some that are more general rebuild in the potential. r²SCAN in the DFT code gives hcp Co a fault of −75 mJ/m², against a measured 27 (Korner 1983), and magnetises Pd, which is held nonmagnetic here. The causes are unchecked. A solute with spin starts from one state in each cell, and no lower one is sought. In test cells of non-magnetic metals, of which only Cu's had a grain boundary, other starts lowered none by more than 0.13 eV, except Co in Au (0.7 eV). At the twist boundaries of Ti and hcp Co, the k-mesh lacks some of the cell's symmetry along its long axis, which the DFT code may warn of. The effect wasn't measured.", "values": [{"property": "volume that one dissolved atom adds", "value": 10.071, "unit": "Å³"}, {"property": "free energy of segregation to the boundaries", "value": -3.077, "unit": "eV"}, {"property": "segregation energy at the deepest site that was calculated", "value": -3.04, "unit": "eV"}], "free_energy_of_segregation_eV_by_kelvin": {"400": -3.073, "500": -3.075, "600": -3.078, "700": -3.082, "800": -3.086, "900": -3.091}, "report": "Ta is bcc here, with a = 3.305 Å and a bulk modulus of 202 GPa.\nIn the grain, B (interstitial, 6 neighbours at 2.10–2.27 Å and the next at 3.69) changes the volume by +10.07 Å³, or +56% of one Ta atom's. The learned potential PET-OMat relaxed that cell, and r²SCAN relaxed it further.\nThe energy to move one B from the grain to each site, without vibrations, so that a negative one attracts it. The learned potential PET-OMat picked and first relaxed these sites, and r²SCAN in the DFT code relaxed them further wherever its forces asked for that. A site's number names a place in that clean boundary, and is the same for every solute in this metal. Its count can take in other sites that are nearly alike.\n  Σ11(332) tilt, clean 1.24 J/m² at 0 K:\n    -0.87 eV, counted as 31.2 sites/nm² (interstitial, with the grains slid, 6 neighbours at 2.18–2.24 Å and the next at 3.63)\n    -0.68 eV, counted as 7.8 sites/nm² (interstitial, with like sites only 3.04 Å apart, 9 neighbours at 2.30–2.82 Å and the next at 3.27)\n    -0.25 eV, counted as 23.4 sites/nm² (interstitial, 6 neighbours at 2.14–2.40 Å and the next at 3.39)\n  Σ5(310) tilt, clean 1.55 J/m² at 0 K:\n    -3.04 eV, counted as 11.6 sites/nm² (interstitial, with the grains slid, 8 neighbours at 2.38–2.49 Å and the next at 3.30)\n  Σ5(210) tilt, clean 1.50 J/m² at 0 K:\n    -2.51 eV, counted as 4.1 sites/nm² (interstitial, 8 neighbours at 2.37–2.45 Å and the next at 3.21)\nTo the three boundaries together, at 550 K and a quarter of a monolayer, the free energy of segregation is -3.08 eV. It would be -2.86 without the vibrations and thermal expansion, which are the learned potential's, on the structures that it relaxed.", "cells": [{"cell": "clean grain", "k_mesh": [4, 4, 4], "energy_eV": -1272872.4726593425, "stress_GPa": [[-0.051, 0.0, -0.0], [0.0, -0.051, 0.0], [-0.0, 0.0, -0.051]], "total_site_moment_bohr_magnetons": 0.0, "start_made_by": "the ideal lattice", "start_angstrom": {"symbols": ["Ta", "Ta", "Ta", "Ta", "Ta", "Ta", "Ta", "Ta", "Ta", "Ta", "Ta", "Ta", "Ta", "Ta", "Ta", "Ta", "Ta", "Ta", "Ta", "Ta", "Ta", "Ta", "Ta", "Ta", "Ta", "Ta", "Ta", "Ta", "Ta", "Ta", "Ta", "Ta", "Ta", "Ta", "Ta", "Ta", "Ta", "Ta", "Ta", "Ta", "Ta", "Ta", "Ta", "Ta", "Ta", "Ta", "Ta", "Ta", "Ta", "Ta", "Ta", "Ta", "Ta", "Ta", "Ta", "Ta", "Ta", "Ta", "Ta", "Ta", "Ta", "Ta", "Ta", "Ta", "Ta", "Ta", "Ta", "Ta", "Ta", "Ta", "Ta", "Ta", "Ta", "Ta", "Ta", "Ta", "Ta", "Ta", "Ta", "Ta", "Ta", "Ta", "Ta", "Ta", "Ta", "Ta", "Ta", "Ta", "Ta", "Ta", "Ta", "Ta", "Ta", "Ta", "Ta", "Ta", "Ta", "Ta", "Ta", "Ta", "Ta", "Ta", "Ta", "Ta", "Ta", "Ta", "Ta", "Ta", "Ta", "Ta", "Ta", "Ta", "Ta", "Ta", "Ta", "Ta", "Ta", "Ta", "Ta", "Ta", "Ta", "Ta", "Ta", "Ta", "Ta", "Ta", "Ta", "Ta"], "cell": [[13.2208, 0.0, 0.0], [0.0, 13.2208, 0.0], [0.0, 0.0, 13.2208]], "positions": [[0.0, 0.0, 0.0], [1.6526, 1.6526, 1.6526], [0.0, 0.0, 3.3052], [1.6526, 1.6526, 4.9578], [0.0, 0.0, 6.6104], [1.6526, 1.6526, 8.263], [0.0, 0.0, 9.9156], [1.6526, 1.6526, 11.5682], [0.0, 3.3052, 0.0], [1.6526, 4.9578, 1.6526], [0.0, 3.3052, 3.3052], [1.6526, 4.9578, 4.9578], [0.0, 3.3052, 6.6104], [1.6526, 4.9578, 8.263], [0.0, 3.3052, 9.9156], [1.6526, 4.9578, 11.5682], [0.0, 6.6104, 0.0], [1.6526, 8.263, 1.6526], [0.0, 6.6104, 3.3052], [1.6526, 8.263, 4.9578], [0.0, 6.6104, 6.6104], [1.6526, 8.263, 8.263], [0.0, 6.6104, 9.9156], [1.6526, 8.263, 11.5682], [0.0, 9.9156, 0.0], [1.6526, 11.5682, 1.6526], [0.0, 9.9156, 3.3052], [1.6526, 11.5682, 4.9578], [0.0, 9.9156, 6.6104], [1.6526, 11.5682, 8.263], [0.0, 9.9156, 9.9156], [1.6526, 11.5682, 11.5682], [3.3052, 0.0, 0.0], [4.9578, 1.6526, 1.6526], [3.3052, 0.0, 3.3052], [4.9578, 1.6526, 4.9578], [3.3052, 0.0, 6.6104], [4.9578, 1.6526, 8.263], [3.3052, 0.0, 9.9156], [4.9578, 1.6526, 11.5682], [3.3052, 3.3052, 0.0], [4.9578, 4.9578, 1.6526], [3.3052, 3.3052, 3.3052], [4.9578, 4.9578, 4.9578], [3.3052, 3.3052, 6.6104], [4.9578, 4.9578, 8.263], [3.3052, 3.3052, 9.9156], [4.9578, 4.9578, 11.5682], [3.3052, 6.6104, 0.0], [4.9578, 8.263, 1.6526], [3.3052, 6.6104, 3.3052], [4.9578, 8.263, 4.9578], [3.3052, 6.6104, 6.6104], [4.9578, 8.263, 8.263], [3.3052, 6.6104, 9.9156], [4.9578, 8.263, 11.5682], [3.3052, 9.9156, 0.0], [4.9578, 11.5682, 1.6526], [3.3052, 9.9156, 3.3052], [4.9578, 11.5682, 4.9578], [3.3052, 9.9156, 6.6104], [4.9578, 11.5682, 8.263], [3.3052, 9.9156, 9.9156], [4.9578, 11.5682, 11.5682], [6.6104, 0.0, 0.0], [8.263, 1.6526, 1.6526], [6.6104, 0.0, 3.3052], [8.263, 1.6526, 4.9578], [6.6104, 0.0, 6.6104], [8.263, 1.6526, 8.263], [6.6104, 0.0, 9.9156], [8.263, 1.6526, 11.5682], [6.6104, 3.3052, 0.0], [8.263, 4.9578, 1.6526], [6.6104, 3.3052, 3.3052], [8.263, 4.9578, 4.9578], [6.6104, 3.3052, 6.6104], [8.263, 4.9578, 8.263], [6.6104, 3.3052, 9.9156], [8.263, 4.9578, 11.5682], [6.6104, 6.6104, 0.0], [8.263, 8.263, 1.6526], [6.6104, 6.6104, 3.3052], [8.263, 8.263, 4.9578], [6.6104, 6.6104, 6.6104], [8.263, 8.263, 8.263], [6.6104, 6.6104, 9.9156], [8.263, 8.263, 11.5682], [6.6104, 9.9156, 0.0], [8.263, 11.5682, 1.6526], [6.6104, 9.9156, 3.3052], [8.263, 11.5682, 4.9578], [6.6104, 9.9156, 6.6104], [8.263, 11.5682, 8.263], [6.6104, 9.9156, 9.9156], [8.263, 11.5682, 11.5682], [9.9156, 0.0, 0.0], [11.5682, 1.6526, 1.6526], [9.9156, 0.0, 3.3052], [11.5682, 1.6526, 4.9578], [9.9156, 0.0, 6.6104], [11.5682, 1.6526, 8.263], [9.9156, 0.0, 9.9156], [11.5682, 1.6526, 11.5682], [9.9156, 3.3052, 0.0], [11.5682, 4.9578, 1.6526], [9.9156, 3.3052, 3.3052], [11.5682, 4.9578, 4.9578], [9.9156, 3.3052, 6.6104], [11.5682, 4.9578, 8.263], [9.9156, 3.3052, 9.9156], [11.5682, 4.9578, 11.5682], [9.9156, 6.6104, 0.0], [11.5682, 8.263, 1.6526], [9.9156, 6.6104, 3.3052], [11.5682, 8.263, 4.9578], [9.9156, 6.6104, 6.6104], [11.5682, 8.263, 8.263], [9.9156, 6.6104, 9.9156], [11.5682, 8.263, 11.5682], [9.9156, 9.9156, 0.0], [11.5682, 11.5682, 1.6526], [9.9156, 9.9156, 3.3052], [11.5682, 11.5682, 4.9578], [9.9156, 9.9156, 6.6104], [11.5682, 11.5682, 8.263], [9.9156, 9.9156, 9.9156], [11.5682, 11.5682, 11.5682]]}, "relaxed_by_dft_angstrom": {"symbols": ["Ta", "Ta", "Ta", "Ta", "Ta", "Ta", "Ta", "Ta", "Ta", "Ta", "Ta", "Ta", "Ta", "Ta", "Ta", "Ta", "Ta", "Ta", "Ta", "Ta", "Ta", "Ta", "Ta", "Ta", "Ta", "Ta", "Ta", "Ta", "Ta", "Ta", "Ta", "Ta", "Ta", "Ta", "Ta", "Ta", "Ta", "Ta", "Ta", "Ta", "Ta", "Ta", "Ta", "Ta", "Ta", "Ta", "Ta", "Ta", "Ta", "Ta", "Ta", "Ta", "Ta", "Ta", "Ta", "Ta", "Ta", "Ta", "Ta", "Ta", "Ta", "Ta", "Ta", "Ta", "Ta", "Ta", "Ta", "Ta", "Ta", "Ta", "Ta", "Ta", "Ta", "Ta", "Ta", "Ta", "Ta", "Ta", "Ta", "Ta", "Ta", "Ta", "Ta", "Ta", "Ta", "Ta", "Ta", "Ta", "Ta", "Ta", "Ta", "Ta", "Ta", "Ta", "Ta", "Ta", "Ta", "Ta", "Ta", "Ta", "Ta", "Ta", "Ta", "Ta", "Ta", "Ta", "Ta", "Ta", "Ta", "Ta", "Ta", "Ta", "Ta", "Ta", "Ta", "Ta", "Ta", "Ta", "Ta", "Ta", "Ta", "Ta", "Ta", "Ta", "Ta", "Ta", "Ta", "Ta"], "cell": [[13.2208, 0.0, 0.0], [0.0, 13.2208, 0.0], [0.0, 0.0, 13.2208]], "positions": [[-0.0, -0.0, -0.0], [1.6526, 1.6526, 1.6526], [-0.0, -0.0, 3.3052], [1.6526, 1.6526, 4.9578], [-0.0, -0.0, 6.6104], [1.6526, 1.6526, 8.263], [-0.0, -0.0, 9.9156], [1.6526, 1.6526, 11.5682], [-0.0, 3.3052, -0.0], [1.6526, 4.9578, 1.6526], [-0.0, 3.3052, 3.3052], [1.6526, 4.9578, 4.9578], [-0.0, 3.3052, 6.6104], [1.6526, 4.9578, 8.263], [-0.0, 3.3052, 9.9156], [1.6526, 4.9578, 11.5682], [-0.0, 6.6104, -0.0], [1.6526, 8.263, 1.6526], [-0.0, 6.6104, 3.3052], [1.6526, 8.263, 4.9578], [-0.0, 6.6104, 6.6104], [1.6526, 8.263, 8.263], [-0.0, 6.6104, 9.9156], [1.6526, 8.263, 11.5682], [-0.0, 9.9156, -0.0], [1.6526, 11.5682, 1.6526], [-0.0, 9.9156, 3.3052], [1.6526, 11.5682, 4.9578], [-0.0, 9.9156, 6.6104], [1.6526, 11.5682, 8.263], [-0.0, 9.9156, 9.9156], [1.6526, 11.5682, 11.5682], [3.3052, -0.0, -0.0], [4.9578, 1.6526, 1.6526], [3.3052, -0.0, 3.3052], [4.9578, 1.6526, 4.9578], [3.3052, -0.0, 6.6104], [4.9578, 1.6526, 8.263], [3.3052, -0.0, 9.9156], [4.9578, 1.6526, 11.5682], [3.3052, 3.3052, -0.0], [4.9578, 4.9578, 1.6526], [3.3052, 3.3052, 3.3052], [4.9578, 4.9578, 4.9578], [3.3052, 3.3052, 6.6104], [4.9578, 4.9578, 8.263], [3.3052, 3.3052, 9.9156], [4.9578, 4.9578, 11.5682], [3.3052, 6.6104, -0.0], [4.9578, 8.263, 1.6526], [3.3052, 6.6104, 3.3052], [4.9578, 8.263, 4.9578], [3.3052, 6.6104, 6.6104], [4.9578, 8.263, 8.263], [3.3052, 6.6104, 9.9156], [4.9578, 8.263, 11.5682], [3.3052, 9.9156, -0.0], [4.9578, 11.5682, 1.6526], [3.3052, 9.9156, 3.3052], [4.9578, 11.5682, 4.9578], [3.3052, 9.9156, 6.6104], [4.9578, 11.5682, 8.263], [3.3052, 9.9156, 9.9156], [4.9578, 11.5682, 11.5682], [6.6104, -0.0, -0.0], [8.263, 1.6526, 1.6526], [6.6104, -0.0, 3.3052], [8.263, 1.6526, 4.9578], [6.6104, -0.0, 6.6104], [8.263, 1.6526, 8.263], [6.6104, -0.0, 9.9156], [8.263, 1.6526, 11.5682], [6.6104, 3.3052, -0.0], [8.263, 4.9578, 1.6526], [6.6104, 3.3052, 3.3052], [8.263, 4.9578, 4.9578], [6.6104, 3.3052, 6.6104], [8.263, 4.9578, 8.263], [6.6104, 3.3052, 9.9156], [8.263, 4.9578, 11.5682], [6.6104, 6.6104, -0.0], [8.263, 8.263, 1.6526], [6.6104, 6.6104, 3.3052], [8.263, 8.263, 4.9578], [6.6104, 6.6104, 6.6104], [8.263, 8.263, 8.263], [6.6104, 6.6104, 9.9156], [8.263, 8.263, 11.5682], [6.6104, 9.9156, -0.0], [8.263, 11.5682, 1.6526], [6.6104, 9.9156, 3.3052], [8.263, 11.5682, 4.9578], [6.6104, 9.9156, 6.6104], [8.263, 11.5682, 8.263], [6.6104, 9.9156, 9.9156], [8.263, 11.5682, 11.5682], [9.9156, -0.0, -0.0], [11.5682, 1.6526, 1.6526], [9.9156, -0.0, 3.3052], [11.5682, 1.6526, 4.9578], [9.9156, -0.0, 6.6104], [11.5682, 1.6526, 8.263], [9.9156, -0.0, 9.9156], [11.5682, 1.6526, 11.5682], [9.9156, 3.3052, -0.0], [11.5682, 4.9578, 1.6526], [9.9156, 3.3052, 3.3052], [11.5682, 4.9578, 4.9578], [9.9156, 3.3052, 6.6104], [11.5682, 4.9578, 8.263], [9.9156, 3.3052, 9.9156], [11.5682, 4.9578, 11.5682], [9.9156, 6.6104, -0.0], [11.5682, 8.263, 1.6526], [9.9156, 6.6104, 3.3052], [11.5682, 8.263, 4.9578], [9.9156, 6.6104, 6.6104], [11.5682, 8.263, 8.263], [9.9156, 6.6104, 9.9156], [11.5682, 8.263, 11.5682], [9.9156, 9.9156, -0.0], [11.5682, 11.5682, 1.6526], [9.9156, 9.9156, 3.3052], [11.5682, 11.5682, 4.9578], [9.9156, 9.9156, 6.6104], [11.5682, 11.5682, 8.263], [9.9156, 9.9156, 9.9156], [11.5682, 11.5682, 11.5682]]}}, {"cell": "grain with one B", "site": "interstitial, 6 neighbours at 2.10–2.27 Å and the next at 3.69", "energy_from_the_grain_eV": 0.0, "k_mesh": [4, 4, 4], "energy_eV": -1273029.073406107, "stress_GPa": [[-0.7077, -0.0, -0.0], [-0.0, -0.7077, -0.0], [-0.0, -0.0, -1.3825]], "total_site_moment_bohr_magnetons": 0.0, "start_made_by": "relaxation in the learned potential PET-OMat", "start_angstrom": {"symbols": ["Ta", "Ta", "Ta", "Ta", "Ta", "Ta", "Ta", "Ta", "Ta", "Ta", "Ta", "Ta", "Ta", "Ta", "Ta", "Ta", "Ta", "Ta", "Ta", "Ta", "Ta", "Ta", "Ta", "Ta", "Ta", "Ta", "Ta", "Ta", "Ta", "Ta", "Ta", "Ta", "Ta", "Ta", "Ta", "Ta", "Ta", "Ta", "Ta", "Ta", "Ta", "Ta", "Ta", "Ta", "Ta", "Ta", "Ta", "Ta", "Ta", "Ta", "Ta", "Ta", "Ta", "Ta", "Ta", "Ta", "Ta", "Ta", "Ta", "Ta", "Ta", "Ta", "Ta", "Ta", "Ta", "Ta", "Ta", "Ta", "Ta", "Ta", "Ta", "Ta", "Ta", "Ta", "Ta", "Ta", "Ta", "Ta", "Ta", "Ta", "Ta", "Ta", "Ta", "Ta", "Ta", "Ta", "Ta", "Ta", "Ta", "Ta", "Ta", "Ta", "Ta", "Ta", "Ta", "Ta", "Ta", "Ta", "Ta", "Ta", "Ta", "Ta", "Ta", "Ta", "Ta", "Ta", "Ta", "Ta", "Ta", "Ta", "Ta", "Ta", "Ta", "Ta", "Ta", "Ta", "Ta", "Ta", "Ta", "Ta", "Ta", "Ta", "Ta", "Ta", "Ta", "Ta", "Ta", "Ta", "B"], "cell": [[13.2208, 0.0, 0.0], [0.0, 13.2208, 0.0], [0.0, 0.0, 13.2208]], "positions": [[0.052902, 0.047138, 0.004481], [1.653246, 1.647481, 2.098654], [-0.065408, -0.071172, 3.393312], [1.653246, 1.647481, 5.01088], [-0.01806, -0.023824, 6.614881], [1.653246, 1.647481, 8.218883], [-0.065408, -0.071172, 9.836451], [1.653246, 1.647481, 11.131109], [0.052902, 3.247825, 0.004481], [1.653246, 4.940954, 1.682703], [-0.065408, 3.366135, 3.393312], [1.653246, 4.988141, 4.987571], [-0.01806, 3.318787, 6.614881], [1.653246, 4.988141, 8.242192], [-0.065408, 3.366135, 9.836451], [1.653246, 4.940954, 11.54706], [0.006861, 6.587004, 0.004481], [1.653246, 8.257881, 1.637538], [0.003104, 6.614558, 3.299058], [1.653246, 8.257881, 4.956958], [-0.00165, 6.622717, 6.614881], [1.653246, 8.257881, 8.272805], [0.003104, 6.614558, 9.930705], [1.653246, 8.257881, 11.592225], [0.006861, 9.928758, 0.004481], [1.653246, 11.574809, 1.682703], [0.003104, 9.901205, 3.299058], [1.653246, 11.527622, 4.987571], [-0.00165, 9.893046, 6.614881], [1.653246, 11.527622, 8.242192], [0.003104, 9.901205, 9.930705], [1.653246, 11.574809, 11.54706], [3.25359, 0.047138, 0.004481], [4.946718, 1.647481, 1.682703], [3.371899, -0.071172, 3.393312], [4.993905, 1.647481, 4.987571], [3.324551, -0.023824, 6.614881], [4.993905, 1.647481, 8.242192], [3.371899, -0.071172, 9.836451], [4.946718, 1.647481, 11.54706], [3.25359, 3.247825, 0.004481], [4.960606, 4.954842, 1.648098], [3.371899, 3.366135, 3.393312], [4.980243, 4.974479, 4.969368], [3.324551, 3.318787, 6.614881], [4.980243, 4.974479, 8.260395], [3.371899, 3.366135, 9.836451], [4.960606, 4.954842, 11.581665], [3.29963, 6.587004, 0.004481], [4.953853, 8.257881, 1.646276], [3.303388, 6.614558, 3.299058], [4.96246, 8.257881, 4.95517], [3.308141, 6.622717, 6.614881], [4.96246, 8.257881, 8.274593], [3.303388, 6.614558, 9.930705], [4.953853, 8.257881, 11.583487], [3.29963, 9.928758, 0.004481], [4.960606, 11.560921, 1.648098], [3.303388, 9.901205, 3.299058], [4.980243, 11.541284, 4.969368], [3.308141, 9.893046, 6.614881], [4.980243, 11.541284, 8.260395], [3.303388, 9.901205, 9.930705], [4.960606, 11.560921, 11.581665], [6.592769, 0.001097, 0.004481], [8.263646, 1.647481, 1.637538], [6.620323, -0.002661, 3.299058], [8.263646, 1.647481, 4.956958], [6.628481, -0.007414, 6.614881], [8.263646, 1.647481, 8.272805], [6.620323, -0.002661, 9.930705], [8.263646, 1.647481, 11.592225], [6.592769, 3.293866, 0.004481], [8.263646, 4.948089, 1.646276], [6.620323, 3.297623, 3.299058], [8.263646, 4.956695, 4.95517], [6.628481, 3.302377, 6.614881], [8.263646, 4.956695, 8.274593], [6.620323, 3.297623, 9.930705], [8.263646, 4.948089, 11.583487], [6.608864, 6.6031, 0.004481], [8.263646, 8.257881, 1.653572], [6.613687, 6.607922, 3.298224], [8.263646, 8.257881, 4.950442], [6.619867, 6.614103, 6.614881], [8.263646, 8.257881, 8.279321], [6.613687, 6.607922, 9.931539], [8.263646, 8.257881, 11.576191], [6.608864, 9.912663, 0.004481], [8.263646, 11.567674, 1.646276], [6.613687, 9.90784, 3.298224], [8.263646, 11.559068, 4.95517], [6.619867, 9.90166, 6.614881], [8.263646, 11.559068, 8.274593], [6.613687, 9.90784, 9.931539], [8.263646, 11.567674, 11.583487], [9.934523, 0.001097, 0.004481], [11.580574, 1.647481, 1.682703], [9.906969, -0.002661, 3.299058], [11.533386, 1.647481, 4.987571], [9.89881, -0.007414, 6.614881], [11.533386, 1.647481, 8.242192], [9.906969, -0.002661, 9.930705], [11.580574, 1.647481, 11.54706], [9.934523, 3.293866, 0.004481], [11.566685, 4.954842, 1.648098], [9.906969, 3.297623, 3.299058], [11.547048, 4.974479, 4.969368], [9.89881, 3.302377, 6.614881], [11.547048, 4.974479, 8.260395], [9.906969, 3.297623, 9.930705], [11.566685, 4.954842, 11.581665], [9.918427, 6.6031, 0.004481], [11.573438, 8.257881, 1.646276], [9.913605, 6.607922, 3.298224], [11.564832, 8.257881, 4.95517], [9.907424, 6.614103, 6.614881], [11.564832, 8.257881, 8.274593], [9.913605, 6.607922, 9.931539], [11.573438, 8.257881, 11.583487], [9.918427, 9.912663, 0.004481], [11.566685, 11.560921, 1.648098], [9.913605, 9.90784, 3.298224], [11.547048, 11.541284, 4.969368], [9.907424, 9.90166, 6.614881], [11.547048, 11.541284, 8.260395], [9.913605, 9.90784, 9.931539], [11.566685, 11.560921, 11.581665], [1.653246, 1.647481, 0.004481]]}, "relaxed_by_dft_angstrom": {"symbols": ["Ta", "Ta", "Ta", "Ta", "Ta", "Ta", "Ta", "Ta", "Ta", "Ta", "Ta", "Ta", "Ta", "Ta", "Ta", "Ta", "Ta", "Ta", "Ta", "Ta", "Ta", "Ta", "Ta", "Ta", "Ta", "Ta", "Ta", "Ta", "Ta", "Ta", "Ta", "Ta", "Ta", "Ta", "Ta", "Ta", "Ta", "Ta", "Ta", "Ta", "Ta", "Ta", "Ta", "Ta", "Ta", "Ta", "Ta", "Ta", "Ta", "Ta", "Ta", "Ta", "Ta", "Ta", "Ta", "Ta", "Ta", "Ta", "Ta", "Ta", "Ta", "Ta", "Ta", "Ta", "Ta", "Ta", "Ta", "Ta", "Ta", "Ta", "Ta", "Ta", "Ta", "Ta", "Ta", "Ta", "Ta", "Ta", "Ta", "Ta", "Ta", "Ta", "Ta", "Ta", "Ta", "Ta", "Ta", "Ta", "Ta", "Ta", "Ta", "Ta", "Ta", "Ta", "Ta", "Ta", "Ta", "Ta", "Ta", "Ta", "Ta", "Ta", "Ta", "Ta", "Ta", "Ta", "Ta", "Ta", "Ta", "Ta", "Ta", "Ta", "Ta", "Ta", "Ta", "Ta", "Ta", "Ta", "Ta", "Ta", "Ta", "Ta", "Ta", "Ta", "Ta", "Ta", "Ta", "Ta", "B"], "cell": [[13.2208, 0.0, 0.0], [0.0, 13.2208, 0.0], [0.0, 0.0, 13.2208]], "positions": [[0.051085, 0.045321, 0.004481], [1.653246, 1.647481, 2.105584], [-0.059515, -0.06528, 3.396593], [1.653246, 1.647481, 5.042555], [-0.025778, -0.031542, 6.614881], [1.653246, 1.647481, 8.187207], [-0.059515, -0.06528, 9.833169], [1.653246, 1.647481, 11.124179], [0.051085, 3.249642, 0.004481], [1.653246, 4.940963, 1.679082], [-0.059515, 3.360243, 3.396593], [1.653246, 4.991859, 4.982334], [-0.025778, 3.326505, 6.614881], [1.653246, 4.991859, 8.247429], [-0.059515, 3.360243, 9.833169], [1.653246, 4.940963, 11.550681], [0.0008, 6.584603, 0.004481], [1.653246, 8.257881, 1.633519], [0.001878, 6.615896, 3.294908], [1.653246, 8.257881, 4.950482], [0.002314, 6.625771, 6.614881], [1.653246, 8.257881, 8.279281], [0.001878, 6.615896, 9.934855], [1.653246, 8.257881, 11.596244], [0.0008, 9.93116, 0.004481], [1.653246, 11.574799, 1.679082], [0.001878, 9.899866, 3.294908], [1.653246, 11.523903, 4.982334], [0.002314, 9.889992, 6.614881], [1.653246, 11.523903, 8.247429], [0.001878, 9.899866, 9.934855], [1.653246, 11.574799, 11.550681], [3.255406, 0.045321, 0.004481], [4.946728, 1.647481, 1.679082], [3.366007, -0.06528, 3.396593], [4.997624, 1.647481, 4.982334], [3.332269, -0.031542, 6.614881], [4.997624, 1.647481, 8.247429], [3.366007, -0.06528, 9.833169], [4.946728, 1.647481, 11.550681], [3.255406, 3.249642, 0.004481], [4.966476, 4.960711, 1.654209], [3.366007, 3.360243, 3.396593], [4.976633, 4.970868, 4.966802], [3.332269, 3.326505, 6.614881], [4.976633, 4.970868, 8.262961], [3.366007, 3.360243, 9.833169], [4.966476, 4.960711, 11.575553], [3.305692, 6.584603, 0.004481], [4.953562, 8.257881, 1.647233], [3.304613, 6.615896, 3.294908], [4.96138, 8.257881, 4.95795], [3.304178, 6.625771, 6.614881], [4.96138, 8.257881, 8.271813], [3.304613, 6.615896, 9.934855], [4.953562, 8.257881, 11.582529], [3.305692, 9.93116, 0.004481], [4.966476, 11.555051, 1.654209], [3.304613, 9.899866, 3.294908], [4.976633, 11.544894, 4.966802], [3.304178, 9.889992, 6.614881], [4.976633, 11.544894, 8.262961], [3.304613, 9.899866, 9.934855], [4.966476, 11.555051, 11.575553], [6.590367, -0.004964, 0.004481], [8.263646, 1.647481, 1.633519], [6.621661, -0.003886, 3.294908], [8.263646, 1.647481, 4.950482], [6.631535, -0.003451, 6.614881], [8.263646, 1.647481, 8.279281], [6.621661, -0.003886, 9.934855], [8.263646, 1.647481, 11.596244], [6.590367, 3.299927, 0.004481], [8.263646, 4.947797, 1.647233], [6.621661, 3.298849, 3.294908], [8.263646, 4.955616, 4.95795], [6.631535, 3.298413, 6.614881], [8.263646, 4.955616, 8.271813], [6.621661, 3.298849, 9.934855], [8.263646, 4.947797, 11.582529], [6.611724, 6.60596, 0.004481], [8.263646, 8.257881, 1.65915], [6.613954, 6.608189, 3.304566], [8.263646, 8.257881, 4.952747], [6.617539, 6.611775, 6.614881], [8.263646, 8.257881, 8.277016], [6.613954, 6.608189, 9.925196], [8.263646, 8.257881, 11.570612], [6.611724, 9.909803, 0.004481], [8.263646, 11.567965, 1.647233], [6.613954, 9.907573, 3.304566], [8.263646, 11.560147, 4.95795], [6.617539, 9.903988, 6.614881], [8.263646, 11.560147, 8.271813], [6.613954, 9.907573, 9.925196], [8.263646, 11.567965, 11.582529], [9.936924, -0.004964, 0.004481], [11.580564, 1.647481, 1.679082], [9.905631, -0.003886, 3.294908], [11.529668, 1.647481, 4.982334], [9.895756, -0.003451, 6.614881], [11.529668, 1.647481, 8.247429], [9.905631, -0.003886, 9.934855], [11.580564, 1.647481, 11.550681], [9.936924, 3.299927, 0.004481], [11.560816, 4.960711, 1.654209], [9.905631, 3.298849, 3.294908], [11.550659, 4.970868, 4.966802], [9.895756, 3.298413, 6.614881], [11.550659, 4.970868, 8.262961], [9.905631, 3.298849, 9.934855], [11.560816, 4.960711, 11.575553], [9.915567, 6.60596, 0.004481], [11.57373, 8.257881, 1.647233], [9.913338, 6.608189, 3.304566], [11.565911, 8.257881, 4.95795], [9.909752, 6.611775, 6.614881], [11.565911, 8.257881, 8.271813], [9.913338, 6.608189, 9.925196], [11.57373, 8.257881, 11.582529], [9.915567, 9.909803, 0.004481], [11.560816, 11.555051, 1.654209], [9.913338, 9.907573, 3.304566], [11.550659, 11.544894, 4.966802], [9.909752, 9.903988, 6.614881], [11.550659, 11.544894, 8.262961], [9.913338, 9.907573, 9.925196], [11.560816, 11.555051, 11.575553], [1.653246, 1.647481, 0.004481]]}}, {"cell": "clean Σ11(332) tilt boundary", "k_mesh": [4, 6, 1], "energy_eV": -795537.3763485311, "stress_GPa": [[-1.1712, 0.0, -0.0], [0.0, -0.2354, -0.0], [-0.0, -0.0, 0.5971]], "total_site_moment_bohr_magnetons": 0.0, "start_made_by": "relaxation in the learned potential PET-OMat", "start_angstrom": {"symbols": ["Ta", "Ta", "Ta", "Ta", "Ta", "Ta", "Ta", "Ta", "Ta", "Ta", "Ta", "Ta", "Ta", "Ta", "Ta", "Ta", "Ta", "Ta", "Ta", "Ta", "Ta", "Ta", "Ta", "Ta", "Ta", "Ta", "Ta", "Ta", "Ta", "Ta", "Ta", "Ta", "Ta", "Ta", "Ta", "Ta", "Ta", "Ta", "Ta", "Ta", "Ta", "Ta", "Ta", "Ta", "Ta", "Ta", "Ta", "Ta", "Ta", "Ta", "Ta", "Ta", "Ta", "Ta", "Ta", "Ta", "Ta", "Ta", "Ta", "Ta", "Ta", "Ta", "Ta", "Ta", "Ta", "Ta", "Ta", "Ta", "Ta", "Ta", "Ta", "Ta", "Ta", "Ta", "Ta", "Ta", "Ta", "Ta", "Ta", "Ta"], "cell": [[9.348517, -0.0, 0.0], [0.0, 5.481054, 0.0], [0.0, 0.0, 28.438871]], "positions": [[5.85317, 3.288017, 21.998238], [8.190299, 1.697845, 22.157247], [5.85317, 0.303761, 23.309575], [8.190299, 4.204985, 23.75922], [5.85317, 2.772866, 24.645534], [8.190299, 1.244891, 25.220324], [5.85317, 5.255271, 26.006333], [8.190299, 3.755041, 26.669525], [5.85317, 2.259734, 27.398179], [8.190299, 0.774273, 28.089296], [1.178911, 4.753083, 0.368578], [3.51604, 3.267622, 1.059695], [1.178911, 1.772315, 1.788349], [3.51604, 0.272085, 2.45154], [1.178911, 4.282465, 3.23755], [3.51604, 2.75449, 3.81234], [1.178911, 1.322371, 4.698653], [3.51604, 5.223596, 5.148298], [1.178911, 3.829511, 6.300626], [3.51604, 2.239339, 6.459635], [5.85317, 0.54749, 20.679071], [3.51604, 4.438372, 20.520062], [5.85317, 3.044288, 19.367734], [3.51604, 1.464458, 18.918089], [5.85317, 0.032339, 18.031776], [3.51604, 3.985418, 17.456985], [5.85317, 2.514744, 16.670976], [3.51604, 1.014514, 16.007784], [5.85317, 5.000261, 15.27913], [3.51604, 3.5148, 14.588013], [5.85317, 2.012556, 13.86986], [3.51604, 0.527095, 13.178743], [5.85317, 4.512842, 12.450089], [3.51604, 3.012612, 11.786898], [5.85317, 1.541938, 11.000888], [3.51604, 5.495017, 10.426098], [5.85317, 4.062898, 9.539785], [3.51604, 2.483068, 9.09014], [5.85317, 1.088984, 7.937812], [3.51604, 4.979866, 7.778803], [1.178911, 3.288017, 21.998238], [3.51604, 1.697845, 22.157247], [1.178911, 0.303761, 23.309575], [3.51604, 4.204985, 23.75922], [1.178911, 2.772866, 24.645534], [3.51604, 1.244891, 25.220324], [1.178911, 5.255271, 26.006333], [3.51604, 3.755041, 26.669525], [1.178911, 2.259734, 27.398179], [3.51604, 0.774273, 28.089296], [5.85317, 4.753083, 0.368578], [8.190299, 3.267622, 1.059695], [5.85317, 1.772315, 1.788349], [8.190299, 0.272085, 2.45154], [5.85317, 4.282465, 3.23755], [8.190299, 2.75449, 3.81234], [5.85317, 1.322371, 4.698653], [8.190299, 5.223596, 5.148298], [5.85317, 3.829511, 6.300626], [8.190299, 2.239339, 6.459635], [1.178911, 0.54749, 20.679071], [8.190299, 4.438372, 20.520062], [1.178911, 3.044288, 19.367734], [8.190299, 1.464458, 18.918089], [1.178911, 0.032339, 18.031776], [8.190299, 3.985418, 17.456985], [1.178911, 2.514744, 16.670976], [8.190299, 1.014514, 16.007784], [1.178911, 5.000261, 15.27913], [8.190299, 3.5148, 14.588013], [1.178911, 2.012556, 13.86986], [8.190299, 0.527095, 13.178743], [1.178911, 4.512842, 12.450089], [8.190299, 3.012612, 11.786898], [1.178911, 1.541938, 11.000888], [8.190299, 5.495017, 10.426098], [1.178911, 4.062898, 9.539785], [8.190299, 2.483068, 9.09014], [1.178911, 1.088984, 7.937812], [8.190299, 4.979866, 7.778803]]}, "relaxed_by_dft_angstrom": {"symbols": ["Ta", "Ta", "Ta", "Ta", "Ta", "Ta", "Ta", "Ta", "Ta", "Ta", "Ta", "Ta", "Ta", "Ta", "Ta", "Ta", "Ta", "Ta", "Ta", "Ta", "Ta", "Ta", "Ta", "Ta", "Ta", "Ta", "Ta", "Ta", "Ta", "Ta", "Ta", "Ta", "Ta", "Ta", "Ta", "Ta", "Ta", "Ta", "Ta", "Ta", "Ta", "Ta", "Ta", "Ta", "Ta", "Ta", "Ta", "Ta", "Ta", "Ta", "Ta", "Ta", "Ta", "Ta", "Ta", "Ta", "Ta", "Ta", "Ta", "Ta", "Ta", "Ta", "Ta", "Ta", "Ta", "Ta", "Ta", "Ta", "Ta", "Ta", "Ta", "Ta", "Ta", "Ta", "Ta", "Ta", "Ta", "Ta", "Ta", "Ta"], "cell": [[9.348517, 0.0, 0.0], [0.0, 5.481054, 0.0], [0.0, 0.0, 28.438871]], "positions": [[5.85317, 3.276907, 22.007312], [8.190299, 1.690925, 22.125969], [5.85317, 0.286751, 23.280063], [8.190299, 4.209502, 23.778379], [5.85317, 2.76092, 24.634595], [8.190299, 1.24872, 25.24678], [5.85317, 5.25203, 25.992654], [8.190299, 3.761861, 26.69059], [5.85317, 2.259478, 27.392755], [8.190299, 0.776285, 28.102519], [1.178911, 4.751072, 0.355355], [3.51604, 3.267878, 1.065118], [1.178911, 1.765496, 1.767283], [3.51604, 0.275326, 2.46522], [1.178911, 4.278636, 3.211094], [3.51604, 2.766436, 3.823278], [1.178911, 1.317854, 4.679494], [3.51604, 5.240605, 5.17781], [1.178911, 3.836431, 6.331905], [3.51604, 2.250449, 6.450561], [5.85317, 0.53638, 20.669997], [3.51604, 4.431452, 20.55134], [5.85317, 3.027278, 19.397246], [3.51604, 1.468975, 18.89893], [5.85317, 0.020393, 18.042714], [3.51604, 3.989247, 17.430529], [5.85317, 2.511503, 16.684655], [3.51604, 1.021334, 15.986719], [5.85317, 5.000005, 15.284554], [3.51604, 3.516812, 14.57479], [5.85317, 2.010545, 13.883083], [3.51604, 0.527351, 13.17332], [5.85317, 4.506023, 12.471155], [3.51604, 3.015853, 11.773218], [5.85317, 1.538109, 11.027344], [3.51604, 5.506963, 10.41516], [5.85317, 4.058381, 9.558944], [3.51604, 2.500078, 9.060628], [5.85317, 1.095904, 7.906533], [3.51604, 4.990976, 7.787877], [1.178911, 3.276907, 22.007312], [3.51604, 1.690925, 22.125969], [1.178911, 0.286751, 23.280063], [3.51604, 4.209502, 23.778379], [1.178911, 2.76092, 24.634595], [3.51604, 1.24872, 25.24678], [1.178911, 5.25203, 25.992654], [3.51604, 3.761861, 26.69059], [1.178911, 2.259478, 27.392755], [3.51604, 0.776285, 28.102519], [5.85317, 4.751072, 0.355355], [8.190299, 3.267878, 1.065118], [5.85317, 1.765496, 1.767283], [8.190299, 0.275326, 2.46522], [5.85317, 4.278636, 3.211094], [8.190299, 2.766436, 3.823278], [5.85317, 1.317854, 4.679494], [8.190299, 5.240605, 5.17781], [5.85317, 3.836431, 6.331905], [8.190299, 2.250449, 6.450561], [1.178911, 0.53638, 20.669997], [8.190299, 4.431452, 20.55134], [1.178911, 3.027278, 19.397246], [8.190299, 1.468975, 18.89893], [1.178911, 0.020393, 18.042714], [8.190299, 3.989247, 17.430529], [1.178911, 2.511503, 16.684655], [8.190299, 1.021334, 15.986719], [1.178911, 5.000005, 15.284554], [8.190299, 3.516812, 14.57479], [1.178911, 2.010545, 13.883083], [8.190299, 0.527351, 13.17332], [1.178911, 4.506023, 12.471155], [8.190299, 3.015853, 11.773218], [1.178911, 1.538109, 11.027344], [8.190299, 5.506963, 10.41516], [1.178911, 4.058381, 9.558944], [8.190299, 2.500078, 9.060628], [1.178911, 1.095904, 7.906533], [8.190299, 4.990976, 7.787877]]}}, {"cell": "Σ11(332) tilt boundary with one B", "site": "interstitial, with the grains slid, 6 neighbours at 2.18–2.24 Å and the next at 3.63", "energy_from_the_grain_eV": -0.866, "k_mesh": [4, 6, 1], "energy_eV": -795694.8357140138, "stress_GPa": [[-2.4671, -0.142, 0.1277], [-0.142, -1.1332, 0.121], [0.1277, 0.121, -0.788]], "total_site_moment_bohr_magnetons": 0.0, "start_made_by": "relaxation in the learned potential PET-OMat", "start_angstrom": {"symbols": ["Ta", "Ta", "Ta", "Ta", "Ta", "Ta", "Ta", "Ta", "Ta", "Ta", "Ta", "Ta", "Ta", "Ta", "Ta", "Ta", "Ta", "Ta", "Ta", "Ta", "Ta", "Ta", "Ta", "Ta", "Ta", "Ta", "Ta", "Ta", "Ta", "Ta", "Ta", "Ta", "Ta", "Ta", "Ta", "Ta", "Ta", "Ta", "Ta", "Ta", "Ta", "Ta", "Ta", "Ta", "Ta", "Ta", "Ta", "Ta", "Ta", "Ta", "Ta", "Ta", "Ta", "Ta", "Ta", "Ta", "Ta", "Ta", "Ta", "Ta", "Ta", "Ta", "Ta", "Ta", "Ta", "Ta", "Ta", "Ta", "Ta", "Ta", "Ta", "Ta", "Ta", "Ta", "Ta", "Ta", "Ta", "Ta", "Ta", "Ta", "B"], "cell": [[9.348517, 0.0, 0.0], [0.0, 5.481054, 0.0], [0.0, 0.0, 28.438871]], "positions": [[5.78438, 2.746263, 21.861911], [8.133638, 1.231451, 22.384688], [5.799604, -0.25771, 23.168024], [8.134753, 3.745689, 23.886506], [5.802026, 2.233195, 24.576452], [8.137676, 0.763222, 25.30241], [5.804614, 4.737051, 25.979676], [8.143269, 3.260604, 26.699448], [5.811844, 1.759534, 27.402115], [8.150075, 0.261428, 28.078207], [1.14521, 4.268424, 0.399465], [3.482563, 2.744111, 0.985921], [1.153834, 1.304019, 1.844905], [3.493227, -0.263833, 2.326599], [1.174383, 3.814513, 3.431619], [3.512398, 2.242532, 3.62925], [1.198297, 1.067303, 5.06319], [3.535317, 4.98149, 4.964221], [1.210071, 4.048442, 6.712701], [3.547594, 2.47503, 6.22852], [5.823427, 0.301265, 20.483703], [3.468101, 4.198967, 20.993659], [5.909562, 3.309497, 19.230794], [3.436125, 1.635793, 19.469609], [5.883547, 0.558353, 17.833226], [3.544625, 4.347676, 17.512299], [6.102341, 3.122062, 16.42483], [3.548898, 1.484263, 15.98648], [5.904285, 5.560015, 15.132365], [3.57675, 3.983467, 14.53711], [5.908485, 2.50435, 13.750897], [3.556071, 0.992152, 13.103298], [5.907498, 4.98669, 12.405153], [3.554392, 3.505491, 11.700601], [5.897014, 1.993024, 11.00915], [3.553342, 6.001897, 10.292729], [5.891844, 4.490116, 9.59282], [3.550265, 3.010987, 8.892505], [5.888121, 1.529569, 8.101844], [3.549646, 5.487775, 7.576903], [1.130465, 2.745354, 21.852876], [3.456829, 1.214484, 22.418672], [1.113965, -0.258537, 23.175738], [3.458439, 3.747893, 23.883257], [1.121554, 2.234139, 24.579058], [3.463682, 0.764177, 25.306206], [1.12927, 4.736868, 25.98065], [3.469809, 3.260647, 26.700383], [1.136014, 1.760258, 27.402927], [3.4762, 0.261477, 28.07781], [5.82, 4.268264, 0.398381], [8.156692, 2.743534, 0.986359], [5.827908, 1.30435, 1.844091], [8.16677, -0.263892, 2.326166], [5.848459, 3.814609, 3.430934], [8.186933, 2.242398, 3.629113], [5.872138, 1.067506, 5.060184], [8.210726, 4.981728, 4.963401], [5.884057, 4.049706, 6.709577], [8.224009, 2.474968, 6.227787], [1.067315, 0.277356, 20.498607], [8.137599, 4.183102, 21.008163], [1.19531, 3.289985, 19.221441], [8.18862, 1.728898, 19.265865], [1.231385, 0.531448, 17.882498], [8.27267, 4.497367, 17.728966], [1.210511, 3.013448, 16.555244], [8.282444, 1.432666, 16.009251], [1.231101, 5.475896, 15.19504], [8.255644, 3.983213, 14.559381], [1.2345, 2.485969, 13.827522], [8.254399, 1.001526, 13.107383], [1.217069, 4.973475, 12.435781], [8.244031, 3.499382, 11.693383], [1.221456, 1.986821, 11.028827], [8.235767, 6.00069, 10.293638], [1.217531, 4.487239, 9.604357], [8.231849, 3.011388, 8.890303], [1.213319, 1.527816, 8.106914], [8.228239, 5.487574, 7.57514], [4.561021, 2.361864, 17.758916]]}, "relaxed_by_dft_angstrom": {"symbols": ["Ta", "Ta", "Ta", "Ta", "Ta", "Ta", "Ta", "Ta", "Ta", "Ta", "Ta", "Ta", "Ta", "Ta", "Ta", "Ta", "Ta", "Ta", "Ta", "Ta", "Ta", "Ta", "Ta", "Ta", "Ta", "Ta", "Ta", "Ta", "Ta", "Ta", "Ta", "Ta", "Ta", "Ta", "Ta", "Ta", "Ta", "Ta", "Ta", "Ta", "Ta", "Ta", "Ta", "Ta", "Ta", "Ta", "Ta", "Ta", "Ta", "Ta", "Ta", "Ta", "Ta", "Ta", "Ta", "Ta", "Ta", "Ta", "Ta", "Ta", "Ta", "Ta", "Ta", "Ta", "Ta", "Ta", "Ta", "Ta", "Ta", "Ta", "Ta", "Ta", "Ta", "Ta", "Ta", "Ta", "Ta", "Ta", "Ta", "Ta", "B"], "cell": [[9.348517, 0.0, 0.0], [0.0, 5.481054, 0.0], [0.0, 0.0, 28.438871]], "positions": [[5.798952, 2.726253, 21.847297], [8.142306, 1.22643, 22.454276], [5.804451, -0.256572, 23.188699], [8.141933, 3.741454, 23.885455], [5.808395, 2.233654, 24.581481], [8.145624, 0.752791, 25.296354], [5.808746, 4.730768, 25.98001], [8.150294, 3.248395, 26.686488], [5.813669, 1.749244, 27.387536], [8.150963, 0.256734, 28.081252], [1.143497, 4.259557, 0.388003], [3.481003, 2.75063, 0.990083], [1.150059, 1.300642, 1.850182], [3.483579, -0.256012, 2.339738], [1.167888, 3.822352, 3.489108], [3.503464, 2.238574, 3.606341], [1.190265, 1.083271, 5.058474], [3.528334, 4.983274, 4.938998], [1.208991, 4.045044, 6.701076], [3.546184, 2.490091, 6.205141], [5.816808, 0.281293, 20.469835], [3.469592, 4.175602, 20.990126], [5.946038, 3.299805, 19.208026], [3.441945, 1.634214, 19.472867], [5.90401, 0.584856, 17.805133], [3.539373, 4.353665, 17.649627], [6.087404, 3.152185, 16.394632], [3.542744, 1.503329, 16.01954], [5.906907, 5.570513, 15.124005], [3.569995, 3.994988, 14.547069], [5.909578, 2.515248, 13.729314], [3.551738, 1.004546, 13.095421], [5.900782, 5.001974, 12.377064], [3.556806, 3.51069, 11.699398], [5.896638, 2.000991, 10.988011], [3.554452, 5.995176, 10.29753], [5.894556, 4.496404, 9.592126], [3.552675, 3.00428, 8.906741], [5.890948, 1.527969, 8.156609], [3.553131, 5.496678, 7.554963], [1.127971, 2.731858, 21.82446], [3.456039, 1.215495, 22.466562], [1.120069, -0.254793, 23.189199], [3.465285, 3.741891, 23.883236], [1.129187, 2.234728, 24.583424], [3.470914, 0.752961, 25.293619], [1.134888, 4.729051, 25.982877], [3.473491, 3.248059, 26.687391], [1.13837, 1.745782, 27.388361], [3.476961, 0.25752, 28.078756], [5.81622, 4.259827, 0.386793], [8.152039, 2.749847, 0.991512], [5.82355, 1.299246, 1.851555], [8.159727, -0.255935, 2.338808], [5.840594, 3.821962, 3.488118], [8.176638, 2.240156, 3.605044], [5.863423, 1.085094, 5.062065], [8.201777, 4.981653, 4.935642], [5.881815, 4.045234, 6.697413], [8.223539, 2.490779, 6.202193], [1.088867, 0.249691, 20.481101], [8.147279, 4.190929, 20.998322], [1.17188, 3.271445, 19.18235], [8.196828, 1.686598, 19.312215], [1.202245, 0.538753, 17.853377], [8.266967, 4.458042, 17.742892], [1.217454, 3.020803, 16.544017], [8.273939, 1.444704, 16.021401], [1.212449, 5.477884, 15.19809], [8.250169, 3.991663, 14.540956], [1.227036, 2.492873, 13.82238], [8.247585, 1.013279, 13.091655], [1.219238, 4.987543, 12.420393], [8.241833, 3.50461, 11.687592], [1.226137, 1.994786, 11.015116], [8.239608, 5.996938, 10.294675], [1.221382, 4.490339, 9.60578], [8.236753, 3.00421, 8.901963], [1.217719, 1.522508, 8.15933], [8.231134, 5.496135, 7.550321], [4.571095, 2.368095, 17.761005]]}}, {"cell": "Σ11(332) tilt boundary with one B", "site": "interstitial, with like sites only 3.04 Å apart, 9 neighbours at 2.30–2.82 Å and the next at 3.27", "energy_from_the_grain_eV": -0.684, "k_mesh": [4, 6, 1], "energy_eV": -795694.5458437104, "stress_GPa": [[-0.8428, -0.0, -0.0], [-0.0, -0.6334, -0.1297], [-0.0, -0.1297, -2.2132]], "total_site_moment_bohr_magnetons": 0.0, "start_made_by": "relaxation in the learned potential PET-OMat", "start_angstrom": {"symbols": ["Ta", "Ta", "Ta", "Ta", "Ta", "Ta", "Ta", "Ta", "Ta", "Ta", "Ta", "Ta", "Ta", "Ta", "Ta", "Ta", "Ta", "Ta", "Ta", "Ta", "Ta", "Ta", "Ta", "Ta", "Ta", "Ta", "Ta", "Ta", "Ta", "Ta", "Ta", "Ta", "Ta", "Ta", "Ta", "Ta", "Ta", "Ta", "Ta", "Ta", "Ta", "Ta", "Ta", "Ta", "Ta", "Ta", "Ta", "Ta", "Ta", "Ta", "Ta", "Ta", "Ta", "Ta", "Ta", "Ta", "Ta", "Ta", "Ta", "Ta", "Ta", "Ta", "Ta", "Ta", "Ta", "Ta", "Ta", "Ta", "Ta", "Ta", "Ta", "Ta", "Ta", "Ta", "Ta", "Ta", "Ta", "Ta", "Ta", "Ta", "B"], "cell": [[9.348517, 0.0, 0.0], [0.0, 5.481054, 0.0], [0.0, 0.0, 28.438871]], "positions": [[5.850706, 3.207009, 21.958802], [8.188387, 1.623836, 22.224923], [5.850706, 0.192278, 23.225094], [8.190482, 4.146385, 23.785918], [5.850706, 2.67089, 24.580229], [8.194499, 1.180143, 25.235145], [5.850706, 5.166042, 25.936985], [8.199652, 3.684695, 26.651118], [5.850706, 2.175721, 27.31914], [8.209812, 0.691213, 28.050719], [1.176448, 4.681383, 0.32742], [3.475345, 3.183229, 1.004499], [1.176448, 1.681564, 1.755401], [3.481592, 0.189032, 2.415977], [1.176448, 4.188513, 3.204949], [3.491052, 2.69251, 3.785518], [1.176448, 1.218381, 4.682705], [3.507566, 5.148066, 5.198838], [1.176448, 3.718716, 6.417842], [3.62729, 2.116963, 6.481709], [5.850706, 0.606183, 20.636415], [3.513098, 4.506788, 20.667481], [5.850706, 3.175137, 19.372202], [3.512505, 1.607773, 18.986925], [5.850706, 0.1691, 18.044788], [3.510518, 4.119408, 17.490798], [5.850706, 2.650487, 16.709641], [3.506796, 1.15484, 16.049212], [5.850706, 5.138665, 15.342026], [3.495111, 3.653255, 14.642807], [5.850706, 2.145879, 13.965392], [3.483835, 0.665091, 13.240007], [5.850706, 4.649536, 12.62236], [3.502182, 3.16453, 11.86274], [5.850706, 1.659564, 11.221288], [3.471516, 5.642094, 10.447658], [5.850706, 4.228482, 9.916178], [3.324555, 2.597876, 9.132337], [5.850706, 1.89471, 8.308508], [4.089676, 4.934804, 7.814744], [1.176448, 3.211407, 21.964785], [3.513025, 1.623836, 22.224923], [1.176448, 0.199587, 23.231005], [3.51093, 4.146385, 23.785918], [1.176448, 2.679283, 24.590218], [3.506913, 1.180143, 25.235145], [1.176448, 5.175736, 25.954308], [3.50176, 3.684695, 26.651118], [1.176448, 2.188181, 27.360259], [3.4916, 0.691213, 28.050719], [5.850706, 4.66142, 0.250938], [8.226068, 3.183229, 1.004499], [5.850706, 1.672884, 1.587554], [8.21982, 0.189032, 2.415977], [5.850706, 4.14982, 2.967535], [8.21036, 2.69251, 3.785518], [5.850706, 1.170849, 4.250395], [8.193846, 5.148066, 5.198838], [5.850706, 3.662058, 5.770432], [8.074122, 2.116963, 6.481709], [1.176448, 0.608497, 20.639495], [8.188314, 4.506788, 20.667481], [1.176448, 3.177617, 19.376217], [8.188907, 1.607773, 18.986925], [1.176448, 0.172914, 18.045963], [8.190894, 4.119408, 17.490798], [1.176448, 2.656543, 16.706954], [8.194616, 1.15484, 16.049212], [1.176448, 5.147789, 15.327085], [8.206301, 3.653255, 14.642807], [1.176448, 2.15328, 13.933814], [8.217577, 0.665091, 13.240007], [1.176448, 4.635915, 12.528532], [8.19923, 3.16453, 11.86274], [1.176448, 1.659316, 11.05481], [8.229896, 5.642094, 10.447658], [1.176448, 4.23953, 9.57532], [8.376857, 2.597876, 9.132337], [1.176448, 0.93646, 7.642261], [7.611736, 4.934804, 7.814744], [5.850706, 0.459342, 6.440015]]}, "relaxed_by_dft_angstrom": {"symbols": ["Ta", "Ta", "Ta", "Ta", "Ta", "Ta", "Ta", "Ta", "Ta", "Ta", "Ta", "Ta", "Ta", "Ta", "Ta", "Ta", "Ta", "Ta", "Ta", "Ta", "Ta", "Ta", "Ta", "Ta", "Ta", "Ta", "Ta", "Ta", "Ta", "Ta", "Ta", "Ta", "Ta", "Ta", "Ta", "Ta", "Ta", "Ta", "Ta", "Ta", "Ta", "Ta", "Ta", "Ta", "Ta", "Ta", "Ta", "Ta", "Ta", "Ta", "Ta", "Ta", "Ta", "Ta", "Ta", "Ta", "Ta", "Ta", "Ta", "Ta", "Ta", "Ta", "Ta", "Ta", "Ta", "Ta", "Ta", "Ta", "Ta", "Ta", "Ta", "Ta", "Ta", "Ta", "Ta", "Ta", "Ta", "Ta", "Ta", "Ta", "B"], "cell": [[9.348517, 0.0, 0.0], [0.0, 5.481054, 0.0], [0.0, 0.0, 28.438871]], "positions": [[5.850706, 3.225446, 21.957825], [8.188842, 1.654623, 22.21118], [5.850706, 0.221951, 23.239298], [8.190452, 4.163865, 23.780263], [5.850706, 2.695552, 24.582415], [8.191064, 1.198014, 25.218059], [5.850706, 5.180543, 25.935888], [8.194661, 3.696438, 26.63585], [5.850706, 2.190624, 27.309162], [8.205655, 0.706153, 28.037164], [1.176448, 4.697681, 0.328231], [3.480891, 3.199252, 0.994915], [1.176448, 1.706966, 1.763355], [3.487065, 0.201995, 2.410257], [1.176448, 4.197204, 3.217436], [3.491342, 2.676964, 3.776638], [1.176448, 1.214651, 4.691208], [3.484768, 5.12069, 5.169846], [1.176448, 3.718915, 6.34672], [3.609268, 2.120101, 6.499698], [5.850706, 0.579642, 20.655696], [3.513883, 4.481822, 20.621054], [5.850706, 3.128877, 19.373908], [3.511937, 1.569876, 18.97784], [5.850706, 0.133857, 18.063618], [3.511724, 4.101676, 17.491929], [5.850706, 2.626854, 16.720539], [3.509817, 1.14545, 16.047951], [5.850706, 5.122676, 15.357551], [3.495411, 3.650339, 14.64776], [5.850706, 2.128658, 13.96692], [3.485066, 0.660143, 13.247095], [5.850706, 4.639616, 12.611205], [3.501272, 3.158562, 11.884971], [5.850706, 1.639049, 11.179273], [3.460615, 5.621922, 10.467558], [5.850706, 4.238811, 9.91949], [3.310666, 2.581794, 9.179217], [5.850706, 1.988635, 8.283728], [4.112213, 4.928138, 7.810678], [1.176448, 3.233555, 21.965233], [3.512571, 1.654623, 22.21118], [1.176448, 0.231476, 23.241627], [3.51096, 4.163865, 23.780263], [1.176448, 2.704045, 24.591345], [3.510348, 1.198014, 25.218059], [1.176448, 5.191511, 25.958424], [3.506752, 3.696438, 26.63585], [1.176448, 2.202568, 27.353867], [3.495757, 0.706153, 28.037164], [5.850706, 4.676135, 0.248216], [8.220521, 3.199252, 0.994915], [5.850706, 1.696843, 1.610882], [8.214348, 0.201995, 2.410257], [5.850706, 4.163337, 3.004431], [8.21007, 2.676964, 3.776638], [5.850706, 1.172517, 4.271766], [8.216644, 5.12069, 5.169846], [5.850706, 3.656015, 5.751851], [8.092144, 2.120101, 6.499698], [1.176448, 0.579638, 20.657014], [8.18753, 4.481822, 20.621054], [1.176448, 3.136053, 19.383057], [8.189475, 1.569876, 18.97784], [1.176448, 0.140792, 18.068357], [8.189689, 4.101676, 17.491929], [1.176448, 2.63612, 16.719361], [8.191596, 1.14545, 16.047951], [1.176448, 5.138548, 15.340231], [8.206001, 3.650339, 14.64776], [1.176448, 2.155995, 13.941212], [8.216346, 0.660143, 13.247095], [1.176448, 4.647176, 12.534836], [8.200141, 3.158562, 11.884971], [1.176448, 1.670038, 11.051903], [8.240798, 5.621922, 10.467558], [1.176448, 4.263974, 9.565334], [8.390746, 2.581794, 9.179217], [1.176448, 0.923886, 7.635661], [7.589199, 4.928138, 7.810678], [5.850706, 0.469664, 6.465494]]}}, {"cell": "Σ11(332) tilt boundary with one B", "site": "interstitial, 6 neighbours at 2.14–2.40 Å and the next at 3.39", "energy_from_the_grain_eV": -0.249, "k_mesh": [4, 6, 1], "energy_eV": -795694.2302642884, "stress_GPa": [[-1.8856, -0.0, -0.0], [-0.0, -1.9361, -0.1286], [-0.0, -0.1286, -0.5382]], "total_site_moment_bohr_magnetons": 0.0, "start_made_by": "relaxation in the learned potential PET-OMat", "start_angstrom": {"symbols": ["Ta", "Ta", "Ta", "Ta", "Ta", "Ta", "Ta", "Ta", "Ta", "Ta", "Ta", "Ta", "Ta", "Ta", "Ta", "Ta", "Ta", "Ta", "Ta", "Ta", "Ta", "Ta", "Ta", "Ta", "Ta", "Ta", "Ta", "Ta", "Ta", "Ta", "Ta", "Ta", "Ta", "Ta", "Ta", "Ta", "Ta", "Ta", "Ta", "Ta", "Ta", "Ta", "Ta", "Ta", "Ta", "Ta", "Ta", "Ta", "Ta", "Ta", "Ta", "Ta", "Ta", "Ta", "Ta", "Ta", "Ta", "Ta", "Ta", "Ta", "Ta", "Ta", "Ta", "Ta", "Ta", "Ta", "Ta", "Ta", "Ta", "Ta", "Ta", "Ta", "Ta", "Ta", "Ta", "Ta", "Ta", "Ta", "Ta", "Ta", "B"], "cell": [[9.348517, 0.0, 0.0], [0.0, 5.481054, 0.0], [0.0, 0.0, 28.438871]], "positions": [[6.125274, 3.205697, 21.948319], [8.199696, 1.352136, 22.381144], [5.759234, 0.119973, 23.251866], [8.199696, 4.038771, 23.872802], [5.945164, 2.530564, 24.655632], [8.199696, 1.018245, 25.340849], [5.868993, 5.002516, 26.027379], [8.199696, 3.526456, 26.757386], [5.85667, 2.014645, 27.445172], [8.199696, 0.544297, 28.147286], [1.183509, 4.516699, 0.400351], [3.525437, 3.020489, 1.084184], [1.186623, 1.538274, 1.836218], [3.525437, 0.027037, 2.445769], [1.189, 4.063383, 3.285759], [3.525437, 2.501752, 3.778305], [1.188615, 1.086523, 4.877497], [3.525437, 5.001586, 5.098724], [1.188345, 3.815437, 6.549023], [3.525437, 2.23255, 6.379271], [5.902488, 0.661468, 20.573326], [3.525437, 4.597585, 21.06813], [5.638052, 3.29245, 19.348771], [3.525437, 1.488401, 18.788422], [5.940787, 0.266537, 17.958502], [3.525437, 4.185421, 17.371936], [5.86206, 2.735441, 16.64049], [3.525437, 1.221353, 15.924623], [5.86205, 5.215896, 15.24034], [3.525437, 3.722403, 14.534572], [5.871433, 2.226743, 13.862605], [3.525437, 0.742865, 13.143107], [5.866494, 4.715642, 12.460414], [3.525437, 3.239706, 11.737664], [5.863745, 1.738417, 11.05295], [3.525437, 5.735069, 10.357986], [5.863302, 4.248342, 9.600561], [3.525437, 2.74354, 8.988987], [5.862346, 1.300099, 8.093147], [3.525437, 5.206743, 7.697175], [0.925601, 3.205697, 21.948319], [3.525437, 1.950006, 21.767595], [1.291641, 0.119973, 23.251866], [3.525437, 3.758747, 23.980398], [1.10571, 2.530564, 24.655632], [3.525437, 1.028769, 25.247974], [1.181882, 5.002516, 26.027379], [3.525437, 3.528738, 26.782915], [1.194205, 2.014645, 27.445172], [3.525437, 0.532997, 28.138222], [5.867366, 4.516699, 0.400351], [8.199696, 3.021525, 1.094398], [5.864252, 1.538274, 1.836218], [8.199696, 0.025043, 2.452534], [5.861874, 4.063383, 3.285759], [8.199696, 2.504594, 3.783043], [5.862259, 1.086523, 4.877497], [8.199696, 5.002055, 5.106425], [5.862529, 3.815437, 6.549023], [8.199696, 2.230576, 6.382652], [1.148387, 0.661468, 20.573326], [8.199696, 4.557914, 20.355515], [1.412823, 3.29245, 19.348771], [8.199696, 1.832532, 19.083631], [1.110088, 0.266537, 17.958502], [8.199696, 4.18837, 17.383908], [1.188815, 2.735441, 16.64049], [8.199696, 1.247728, 15.999543], [1.188825, 5.215896, 15.24034], [8.199696, 3.732547, 14.554363], [1.179442, 2.226743, 13.862605], [8.199696, 0.742862, 13.154236], [1.184381, 4.715642, 12.460414], [8.199696, 3.236944, 11.742781], [1.18713, 1.738417, 11.05295], [8.199696, 5.734363, 10.361927], [1.187572, 4.248342, 9.600561], [8.199696, 2.741408, 8.990768], [1.188528, 1.300099, 8.093147], [8.199696, 5.204878, 7.702553], [3.525437, 0.216796, 23.075737]]}, "relaxed_by_dft_angstrom": {"symbols": ["Ta", "Ta", "Ta", "Ta", "Ta", "Ta", "Ta", "Ta", "Ta", "Ta", "Ta", "Ta", "Ta", "Ta", "Ta", "Ta", "Ta", "Ta", "Ta", "Ta", "Ta", "Ta", "Ta", "Ta", "Ta", "Ta", "Ta", "Ta", "Ta", "Ta", "Ta", "Ta", "Ta", "Ta", "Ta", "Ta", "Ta", "Ta", "Ta", "Ta", "Ta", "Ta", "Ta", "Ta", "Ta", "Ta", "Ta", "Ta", "Ta", "Ta", "Ta", "Ta", "Ta", "Ta", "Ta", "Ta", "Ta", "Ta", "Ta", "Ta", "Ta", "Ta", "Ta", "Ta", "Ta", "Ta", "Ta", "Ta", "Ta", "Ta", "Ta", "Ta", "Ta", "Ta", "Ta", "Ta", "Ta", "Ta", "Ta", "Ta", "B"], "cell": [[9.348517, 0.0, 0.0], [0.0, 5.481054, 0.0], [0.0, 0.0, 28.438871]], "positions": [[6.104849, 3.251337, 21.967662], [8.199696, 1.348723, 22.404017], [5.779536, 0.117779, 23.29652], [8.199696, 3.989923, 23.890839], [5.930894, 2.522953, 24.656456], [8.199696, 1.005285, 25.32615], [5.868601, 4.99006, 26.035593], [8.199696, 3.510046, 26.75242], [5.854226, 2.009038, 27.437076], [8.199696, 0.536918, 28.148876], [1.186579, 4.508233, 0.388792], [3.525437, 3.020919, 1.082229], [1.187616, 1.535068, 1.823463], [3.525437, 0.031994, 2.432405], [1.189706, 4.053153, 3.290567], [3.525437, 2.495984, 3.788588], [1.189278, 1.086301, 4.933157], [3.525437, 4.985942, 5.049276], [1.188751, 3.816733, 6.506102], [3.525437, 2.232485, 6.390143], [5.928142, 0.699973, 20.636446], [3.525437, 4.619317, 20.838317], [5.703279, 3.284797, 19.344581], [3.525437, 1.576259, 18.842112], [5.904632, 0.263303, 18.002014], [3.525437, 4.186919, 17.404808], [5.861333, 2.727873, 16.643295], [3.525437, 1.229979, 15.962032], [5.85539, 5.216153, 15.25921], [3.525437, 3.722919, 14.549659], [5.869046, 2.227849, 13.860754], [3.525437, 0.740434, 13.148288], [5.862977, 4.721255, 12.456566], [3.525437, 3.235536, 11.749862], [5.864049, 1.73641, 11.050017], [3.525437, 5.728131, 10.355692], [5.862348, 4.248576, 9.607934], [3.525437, 2.74237, 9.004955], [5.861012, 1.290362, 8.14469], [3.525437, 5.216321, 7.652874], [0.946026, 3.251337, 21.967662], [3.525437, 2.021654, 21.787929], [1.271339, 0.117779, 23.29652], [3.525437, 3.783496, 23.922322], [1.119981, 2.522953, 24.656456], [3.525437, 1.0176, 25.237761], [1.182273, 4.99006, 26.035593], [3.525437, 3.509495, 26.753827], [1.196648, 2.009038, 27.437076], [3.525437, 0.528914, 28.118013], [5.864295, 4.508233, 0.388792], [8.199696, 3.01574, 1.105648], [5.863258, 1.535068, 1.823463], [8.199696, 0.028749, 2.443856], [5.861169, 4.053153, 3.290567], [8.199696, 2.499627, 3.797913], [5.861596, 1.086301, 4.933157], [8.199696, 4.98115, 5.061015], [5.862124, 3.816733, 6.506102], [8.199696, 2.231824, 6.393206], [1.122732, 0.699973, 20.636446], [8.199696, 4.516599, 20.358702], [1.347596, 3.284797, 19.344581], [8.199696, 1.761098, 18.966854], [1.146243, 0.263303, 18.002014], [8.199696, 4.209427, 17.393528], [1.189541, 2.727873, 16.643295], [8.199696, 1.247551, 15.993752], [1.195485, 5.216153, 15.25921], [8.199696, 3.738298, 14.562814], [1.181828, 2.227849, 13.860754], [8.199696, 0.741201, 13.143045], [1.187898, 4.721255, 12.456566], [8.199696, 3.23911, 11.756485], [1.186826, 1.73641, 11.050017], [8.199696, 5.728929, 10.358414], [1.188526, 4.248576, 9.607934], [8.199696, 2.739193, 9.00657], [1.189862, 1.290362, 8.14469], [8.199696, 5.2167, 7.660424], [3.525437, 0.22812, 22.978673]]}}, {"cell": "clean Σ5(310) tilt boundary", "k_mesh": [3, 3, 2], "energy_eV": -1073966.1591123475, "stress_GPa": [[4.445, -0.6152, -0.0], [-0.6152, 2.4712, -0.0], [-0.0, -0.0, -0.3537]], "total_site_moment_bohr_magnetons": 0.0, "start_made_by": "relaxation in the learned potential PET-OMat", "start_angstrom": {"symbols": ["Ta", "Ta", "Ta", "Ta", "Ta", "Ta", "Ta", "Ta", "Ta", "Ta", "Ta", "Ta", "Ta", "Ta", "Ta", "Ta", "Ta", "Ta", "Ta", "Ta", "Ta", "Ta", "Ta", "Ta", "Ta", "Ta", "Ta", "Ta", "Ta", "Ta", "Ta", "Ta", "Ta", "Ta", "Ta", "Ta", "Ta", "Ta", "Ta", "Ta", "Ta", "Ta", "Ta", "Ta", "Ta", "Ta", "Ta", "Ta", "Ta", "Ta", "Ta", "Ta", "Ta", "Ta", "Ta", "Ta", "Ta", "Ta", "Ta", "Ta", "Ta", "Ta", "Ta", "Ta", "Ta", "Ta", "Ta", "Ta", "Ta", "Ta", "Ta", "Ta", "Ta", "Ta", "Ta", "Ta", "Ta", "Ta", "Ta", "Ta", "Ta", "Ta", "Ta", "Ta", "Ta", "Ta", "Ta", "Ta", "Ta", "Ta", "Ta", "Ta", "Ta", "Ta", "Ta", "Ta", "Ta", "Ta", "Ta", "Ta", "Ta", "Ta", "Ta", "Ta", "Ta", "Ta", "Ta", "Ta"], "cell": [[9.9156, 0.0, 0.0], [0.0, 10.45196, 0.0], [0.0, 0.0, 19.384134]], "positions": [[1.905677, 3.169323, 15.113275], [3.270764, 1.072866, 16.340495], [3.306898, 4.195458, 17.277204], [1.675744, 2.128927, 18.342843], [9.922451, 0.007897, 19.390489], [3.295758, 3.112848, 1.054], [1.664604, 1.046316, 2.11964], [1.700738, 4.168909, 3.056348], [3.065825, 2.072451, 4.283569], [1.079377, 0.556333, 13.975636], [4.097064, 3.685856, 12.748415], [2.480598, 1.582468, 11.811707], [2.502044, 4.741917, 10.746067], [0.833151, 2.620887, 9.698422], [2.469458, 0.499858, 8.650776], [2.490904, 3.659306, 7.585136], [0.874438, 1.555919, 6.648428], [3.892125, 4.685441, 5.421208], [3.558277, 8.395303, 15.113275], [4.923364, 6.298846, 16.340495], [4.959498, 9.421438, 17.277204], [3.328344, 7.354907, 18.342843], [1.659451, 5.233877, 19.390489], [4.948358, 8.338828, 1.054], [3.317204, 6.272296, 2.11964], [3.353338, 9.394889, 3.056348], [4.718425, 7.298431, 4.283569], [2.731977, 5.782313, 13.975636], [5.749664, 8.911836, 12.748415], [4.133198, 6.808448, 11.811707], [4.154644, 9.967897, 10.746067], [2.485751, 7.846867, 9.698422], [4.122058, 5.725838, 8.650776], [4.143504, 8.885286, 7.585136], [2.527038, 6.781899, 6.648428], [5.544725, 9.911421, 5.421208], [5.210877, 3.169323, 15.113275], [6.575964, 1.072866, 16.340495], [6.612098, 4.195458, 17.277204], [4.980944, 2.128927, 18.342843], [3.312051, 0.007897, 19.390489], [6.600958, 3.112848, 1.054], [4.969804, 1.046316, 2.11964], [5.005938, 4.168909, 3.056348], [6.371025, 2.072451, 4.283569], [4.384577, 0.556333, 13.975636], [7.402264, 3.685856, 12.748415], [5.785798, 1.582468, 11.811707], [5.807244, 4.741917, 10.746067], [4.138351, 2.620887, 9.698422], [5.774658, 0.499858, 8.650776], [5.796104, 3.659306, 7.585136], [4.179638, 1.555919, 6.648428], [7.197325, 4.685441, 5.421208], [6.863477, 8.395303, 15.113275], [8.228564, 6.298846, 16.340495], [8.264698, 9.421438, 17.277204], [6.633544, 7.354907, 18.342843], [4.964651, 5.233877, 19.390489], [8.253558, 8.338828, 1.054], [6.622404, 6.272296, 2.11964], [6.658538, 9.394889, 3.056348], [8.023625, 7.298431, 4.283569], [6.037177, 5.782313, 13.975636], [9.054864, 8.911836, 12.748415], [7.438398, 6.808448, 11.811707], [7.459844, 9.967897, 10.746067], [5.790951, 7.846867, 9.698422], [7.427258, 5.725838, 8.650776], [7.448704, 8.885286, 7.585136], [5.832238, 6.781899, 6.648428], [8.849925, 9.911421, 5.421208], [8.516077, 3.169323, 15.113275], [9.881164, 1.072866, 16.340495], [9.917298, 4.195458, 17.277204], [8.286144, 2.128927, 18.342843], [6.617251, 0.007897, 19.390489], [9.906158, 3.112848, 1.054], [8.275004, 1.046316, 2.11964], [8.311138, 4.168909, 3.056348], [9.676225, 2.072451, 4.283569], [7.689777, 0.556333, 13.975636], [0.791864, 3.685856, 12.748415], [9.090998, 1.582468, 11.811707], [9.112444, 4.741917, 10.746067], [7.443551, 2.620887, 9.698422], [9.079858, 0.499858, 8.650776], [9.101304, 3.659306, 7.585136], [7.484838, 1.555919, 6.648428], [0.586925, 4.685441, 5.421208], [0.253077, 8.395303, 15.113275], [1.618164, 6.298846, 16.340495], [1.654298, 9.421438, 17.277204], [0.023144, 7.354907, 18.342843], [8.269851, 5.233877, 19.390489], [1.643158, 8.338828, 1.054], [9.927604, 6.272296, 2.11964], [0.048138, 9.394889, 3.056348], [1.413225, 7.298431, 4.283569], [9.342377, 5.782313, 13.975636], [2.444464, 8.911836, 12.748415], [0.827998, 6.808448, 11.811707], [0.849444, 9.967897, 10.746067], [9.096151, 7.846867, 9.698422], [0.816858, 5.725838, 8.650776], [0.838304, 8.885286, 7.585136], [9.137438, 6.781899, 6.648428], [2.239525, 9.911421, 5.421208]]}, "relaxed_by_dft_angstrom": {"symbols": ["Ta", "Ta", "Ta", "Ta", "Ta", "Ta", "Ta", "Ta", "Ta", "Ta", "Ta", "Ta", "Ta", "Ta", "Ta", "Ta", "Ta", "Ta", "Ta", "Ta", "Ta", "Ta", "Ta", "Ta", "Ta", "Ta", "Ta", "Ta", "Ta", "Ta", "Ta", "Ta", "Ta", "Ta", "Ta", "Ta", "Ta", "Ta", "Ta", "Ta", "Ta", "Ta", "Ta", "Ta", "Ta", "Ta", "Ta", "Ta", "Ta", "Ta", "Ta", "Ta", "Ta", "Ta", "Ta", "Ta", "Ta", "Ta", "Ta", "Ta", "Ta", "Ta", "Ta", "Ta", "Ta", "Ta", "Ta", "Ta", "Ta", "Ta", "Ta", "Ta", "Ta", "Ta", "Ta", "Ta", "Ta", "Ta", "Ta", "Ta", "Ta", "Ta", "Ta", "Ta", "Ta", "Ta", "Ta", "Ta", "Ta", "Ta", "Ta", "Ta", "Ta", "Ta", "Ta", "Ta", "Ta", "Ta", "Ta", "Ta", "Ta", "Ta", "Ta", "Ta", "Ta", "Ta", "Ta", "Ta"], "cell": [[9.9156, 0.0, 0.0], [0.0, 10.45196, 0.0], [0.0, 0.0, 19.384134]], "positions": [[1.894236, 3.07881, 15.076923], [3.283706, 1.064273, 16.367725], [3.313852, 4.16955, 17.258926], [1.668382, 2.124021, 18.364263], [9.922451, 0.007897, 19.390489], [3.30312, 3.117753, 1.03258], [1.65765, 1.072225, 2.137918], [1.687796, 4.177501, 3.029118], [3.077266, 2.162964, 4.31992], [1.067936, 0.46582, 14.011987], [4.110006, 3.677263, 12.721185], [2.487552, 1.55656, 11.829985], [2.494682, 4.737011, 10.724647], [0.833151, 2.620887, 9.698422], [2.47682, 0.504763, 8.672196], [2.48395, 3.685215, 7.566859], [0.861496, 1.564511, 6.675658], [3.903566, 4.775954, 5.384856], [3.546836, 8.30479, 15.076923], [4.936306, 6.290253, 16.367725], [4.966452, 9.39553, 17.258926], [3.320982, 7.350001, 18.364263], [1.659451, 5.233877, 19.390489], [4.95572, 8.343733, 1.03258], [3.31025, 6.298205, 2.137918], [3.340396, 9.403481, 3.029118], [4.729866, 7.388944, 4.31992], [2.720536, 5.6918, 14.011987], [5.762606, 8.903243, 12.721185], [4.140152, 6.78254, 11.829985], [4.147282, 9.962991, 10.724647], [2.485751, 7.846867, 9.698422], [4.12942, 5.730743, 8.672196], [4.13655, 8.911195, 7.566859], [2.514096, 6.790491, 6.675658], [5.556166, 10.001934, 5.384856], [5.199436, 3.07881, 15.076923], [6.588906, 1.064273, 16.367725], [6.619052, 4.16955, 17.258926], [4.973582, 2.124021, 18.364263], [3.312051, 0.007897, 19.390489], [6.60832, 3.117753, 1.03258], [4.96285, 1.072225, 2.137918], [4.992996, 4.177501, 3.029118], [6.382466, 2.162964, 4.31992], [4.373136, 0.46582, 14.011987], [7.415206, 3.677263, 12.721185], [5.792752, 1.55656, 11.829985], [5.799882, 4.737011, 10.724647], [4.138351, 2.620887, 9.698422], [5.78202, 0.504763, 8.672196], [5.78915, 3.685215, 7.566859], [4.166696, 1.564511, 6.675658], [7.208766, 4.775954, 5.384856], [6.852036, 8.30479, 15.076923], [8.241506, 6.290253, 16.367725], [8.271652, 9.39553, 17.258926], [6.626182, 7.350001, 18.364263], [4.964651, 5.233877, 19.390489], [8.26092, 8.343733, 1.03258], [6.61545, 6.298205, 2.137918], [6.645596, 9.403481, 3.029118], [8.035066, 7.388944, 4.31992], [6.025736, 5.6918, 14.011987], [9.067806, 8.903243, 12.721185], [7.445352, 6.78254, 11.829985], [7.452482, 9.962991, 10.724647], [5.790951, 7.846867, 9.698422], [7.43462, 5.730743, 8.672196], [7.44175, 8.911195, 7.566859], [5.819296, 6.790491, 6.675658], [8.861366, 10.001934, 5.384856], [8.504636, 3.07881, 15.076923], [9.894106, 1.064273, 16.367725], [9.924252, 4.16955, 17.258926], [8.278782, 2.124021, 18.364263], [6.617251, 0.007897, 19.390489], [9.91352, 3.117753, 1.03258], [8.26805, 1.072225, 2.137918], [8.298196, 4.177501, 3.029118], [9.687666, 2.162964, 4.31992], [7.678336, 0.46582, 14.011987], [0.804806, 3.677263, 12.721185], [9.097952, 1.55656, 11.829985], [9.105082, 4.737011, 10.724647], [7.443551, 2.620887, 9.698422], [9.08722, 0.504763, 8.672196], [9.09435, 3.685215, 7.566859], [7.471896, 1.564511, 6.675658], [0.598366, 4.775954, 5.384856], [0.241636, 8.30479, 15.076923], [1.631106, 6.290253, 16.367725], [1.661252, 9.39553, 17.258926], [0.015782, 7.350001, 18.364263], [8.269851, 5.233877, 19.390489], [1.65052, 8.343733, 1.03258], [9.92065, 6.298205, 2.137918], [0.035196, 9.403481, 3.029118], [1.424666, 7.388944, 4.31992], [9.330936, 5.6918, 14.011987], [2.457406, 8.903243, 12.721185], [0.834952, 6.78254, 11.829985], [0.842082, 9.962991, 10.724647], [9.096151, 7.846867, 9.698422], [0.82422, 5.730743, 8.672196], [0.83135, 8.911195, 7.566859], [9.124496, 6.790491, 6.675658], [2.250966, 10.001934, 5.384856]]}}, {"cell": "Σ5(310) tilt boundary with one B", "site": "interstitial, with the grains slid, 8 neighbours at 2.38–2.49 Å and the next at 3.30", "energy_from_the_grain_eV": -3.04, "k_mesh": [3, 3, 2], "energy_eV": -1074125.791409032, "stress_GPa": [[1.9941, -0.0019, 0.0178], [-0.0019, 1.4959, -0.5403], [0.0178, -0.5403, 0.8075]], "total_site_moment_bohr_magnetons": 0.0, "start_made_by": "relaxation in the learned potential PET-OMat", "start_angstrom": {"symbols": ["Ta", "Ta", "Ta", "Ta", "Ta", "Ta", "Ta", "Ta", "Ta", "Ta", "Ta", "Ta", "Ta", "Ta", "Ta", "Ta", "Ta", "Ta", "Ta", "Ta", "Ta", "Ta", "Ta", "Ta", "Ta", "Ta", "Ta", "Ta", "Ta", "Ta", "Ta", "Ta", "Ta", "Ta", "Ta", "Ta", "Ta", "Ta", "Ta", "Ta", "Ta", "Ta", "Ta", "Ta", "Ta", "Ta", "Ta", "Ta", "Ta", "Ta", "Ta", "Ta", "Ta", "Ta", "Ta", "Ta", "Ta", "Ta", "Ta", "Ta", "Ta", "Ta", "Ta", "Ta", "Ta", "Ta", "Ta", "Ta", "Ta", "Ta", "Ta", "Ta", "Ta", "Ta", "Ta", "Ta", "Ta", "Ta", "Ta", "Ta", "Ta", "Ta", "Ta", "Ta", "Ta", "Ta", "Ta", "Ta", "Ta", "Ta", "Ta", "Ta", "Ta", "Ta", "Ta", "Ta", "Ta", "Ta", "Ta", "Ta", "Ta", "Ta", "Ta", "Ta", "Ta", "Ta", "Ta", "Ta", "B"], "cell": [[9.9156, 0.0, 0.0], [0.0, 10.45196, 0.0], [0.0, 0.0, 19.384134]], "positions": [[1.932067, 3.062155, 15.071181], [3.318308, 1.036351, 16.376055], [3.369995, 4.124614, 17.27007], [1.739504, 2.087846, 18.364246], [10.004724, -0.057196, 19.357432], [3.410822, 3.0672, 1.05003], [1.783605, 0.978014, 2.106829], [1.801641, 4.11484, 3.10955], [3.461895, 2.073242, 4.184063], [1.00698, 0.5061, 13.993458], [4.062835, 3.719452, 12.751389], [2.422146, 1.61338, 11.847266], [2.411959, 4.795953, 10.756402], [0.730469, 2.684544, 9.710632], [2.371252, 0.569936, 8.697742], [2.329033, 3.781007, 7.623092], [0.726711, 1.643295, 6.723626], [3.804664, 4.87947, 5.424835], [3.590923, 8.272455, 15.058708], [4.970861, 6.252636, 16.385635], [5.019527, 9.341982, 17.244791], [3.378314, 7.29659, 18.376127], [1.734938, 5.18374, 19.40167], [5.019014, 8.257553, 1.02794], [3.387141, 6.214421, 2.157511], [3.424276, 9.337692, 3.064207], [4.884657, 7.310246, 4.272314], [2.653076, 5.73204, 13.9951], [5.721619, 8.948509, 12.739745], [4.075802, 6.84681, 11.844412], [4.079387, 10.019766, 10.739251], [2.406674, 7.921797, 9.702162], [4.023628, 5.819255, 8.713528], [4.048333, 9.015831, 7.575468], [2.424029, 6.88707, 6.735248], [5.533289, 10.041333, 5.360611], [5.233002, 3.060908, 15.073119], [6.624512, 1.033983, 16.370167], [6.676882, 4.123567, 17.268482], [5.042213, 2.084511, 18.353271], [3.375328, -0.057032, 19.359115], [6.730948, 3.062946, 1.032971], [5.066697, 0.961592, 2.042914], [5.114062, 4.080464, 3.105698], [6.800115, 1.946747, 4.025754], [4.322134, 0.500607, 13.996244], [7.366901, 3.721078, 12.751666], [5.731696, 1.61517, 11.842433], [5.723573, 4.793067, 10.745993], [4.028881, 2.679141, 9.735633], [5.702157, 0.576385, 8.685774], [5.636954, 3.810556, 7.642939], [4.034591, 1.651397, 6.747783], [7.020704, 4.891313, 5.337506], [6.901265, 8.270607, 15.052891], [8.276481, 6.253695, 16.389892], [8.325071, 9.343056, 17.246189], [6.685352, 7.294481, 18.371174], [5.037479, 5.174578, 19.398032], [8.349111, 8.269122, 1.032968], [6.71168, 6.202071, 2.166558], [6.69968, 9.331851, 3.00095], [8.076391, 7.445974, 4.334252], [5.958341, 5.732583, 13.993987], [9.028683, 8.946685, 12.734388], [7.381881, 6.846837, 11.840425], [7.384158, 10.02508, 10.728291], [5.718019, 7.923828, 9.704773], [7.357078, 5.81925, 8.708289], [7.372949, 9.014211, 7.556433], [5.745933, 6.901159, 6.730679], [8.751487, 10.203209, 5.352466], [8.544794, 3.057871, 15.071087], [9.934822, 1.037034, 16.379063], [9.983958, 4.125319, 17.270391], [8.348531, 2.086461, 18.354079], [6.68734, -0.069268, 19.338843], [10.034619, 3.082047, 1.051563], [8.435352, 0.964625, 2.046713], [8.410432, 4.100688, 3.093274], [10.023433, 2.090938, 4.16427], [7.633102, 0.498836, 13.994133], [0.754045, 3.722859, 12.750836], [9.032563, 1.617022, 11.834889], [9.02331, 4.795558, 10.747007], [7.360773, 2.684965, 9.716289], [8.985105, 0.581327, 8.6673], [8.961489, 3.785787, 7.574796], [7.247275, 1.758072, 6.637498], [0.498849, 4.854397, 5.366963], [0.279797, 8.279551, 15.059637], [1.664051, 6.256586, 16.389809], [1.715835, 9.343263, 17.25229], [0.076386, 7.299444, 18.380514], [8.34866, 5.184397, 19.396949], [1.72398, 8.275487, 1.059002], [9.992791, 6.219315, 2.182904], [0.112592, 9.340908, 3.074052], [1.557647, 7.367609, 4.289274], [9.260796, 5.735742, 13.994469], [2.41499, 8.949459, 12.741758], [0.770681, 6.844329, 11.840767], [0.769649, 10.018409, 10.732543], [9.019676, 7.925152, 9.692777], [0.727348, 5.803589, 8.700086], [0.737593, 9.01477, 7.543573], [9.058802, 6.846696, 6.709979], [2.178848, 10.161311, 5.33279], [5.382134, 3.083111, 5.375765]]}, "relaxed_by_dft_angstrom": {"symbols": ["Ta", "Ta", "Ta", "Ta", "Ta", "Ta", "Ta", "Ta", "Ta", "Ta", "Ta", "Ta", "Ta", "Ta", "Ta", "Ta", "Ta", "Ta", "Ta", "Ta", "Ta", "Ta", "Ta", "Ta", "Ta", "Ta", "Ta", "Ta", "Ta", "Ta", "Ta", "Ta", "Ta", "Ta", "Ta", "Ta", "Ta", "Ta", "Ta", "Ta", "Ta", "Ta", "Ta", "Ta", "Ta", "Ta", "Ta", "Ta", "Ta", "Ta", "Ta", "Ta", "Ta", "Ta", "Ta", "Ta", "Ta", "Ta", "Ta", "Ta", "Ta", "Ta", "Ta", "Ta", "Ta", "Ta", "Ta", "Ta", "Ta", "Ta", "Ta", "Ta", "Ta", "Ta", "Ta", "Ta", "Ta", "Ta", "Ta", "Ta", "Ta", "Ta", "Ta", "Ta", "Ta", "Ta", "Ta", "Ta", "Ta", "Ta", "Ta", "Ta", "Ta", "Ta", "Ta", "Ta", "Ta", "Ta", "Ta", "Ta", "Ta", "Ta", "Ta", "Ta", "Ta", "Ta", "Ta", "Ta", "B"], "cell": [[9.9156, 0.0, 0.0], [0.0, 10.45196, 0.0], [0.0, 0.0, 19.384134]], "positions": [[2.080636, 2.928145, 15.031839], [3.726968, 1.09502, 16.448481], [3.725612, 4.166336, 17.218987], [2.070784, 2.15771, 18.367593], [10.337999, -0.015173, 19.362726], [3.717492, 3.108018, 1.063836], [2.047356, 0.994232, 2.083845], [2.075926, 4.181316, 3.136671], [3.670263, 1.993552, 4.056758], [0.426266, 0.530095, 13.867463], [3.729, 3.676922, 12.83031], [2.072872, 1.603041, 11.828438], [2.070447, 4.756331, 10.802324], [0.423283, 2.638355, 9.704641], [2.080681, 0.507952, 8.663136], [2.044873, 3.752564, 7.572062], [0.422423, 1.578559, 6.75673], [3.813941, 4.862896, 5.405242], [3.729932, 8.15089, 15.026248], [5.379677, 6.321629, 16.457711], [5.378728, 9.382781, 17.200164], [3.726911, 7.374122, 18.386128], [2.070942, 5.228359, 19.384259], [5.379901, 8.318409, 1.093166], [3.728875, 6.224387, 2.144474], [3.738403, 9.382484, 3.137455], [5.383345, 7.261614, 4.205959], [2.086579, 5.763233, 13.879076], [5.381501, 8.906669, 12.810549], [3.726986, 6.849915, 11.829473], [3.727231, 9.993893, 10.761191], [2.077479, 7.891804, 9.685923], [3.714526, 5.758614, 8.729441], [3.72427, 8.991275, 7.504321], [2.092557, 6.794403, 6.776348], [5.378559, 10.226019, 5.351743], [5.376352, 2.936233, 15.036579], [7.030877, 1.095423, 16.447699], [7.035572, 4.165222, 17.217346], [5.380098, 2.151495, 18.364841], [3.723351, -0.017691, 19.352037], [7.043539, 3.108211, 1.064383], [5.380314, 0.967231, 2.054036], [5.380246, 4.10353, 3.13079], [7.08996, 1.993096, 4.057855], [3.7397, 0.537407, 13.86575], [7.033436, 3.67916, 12.836008], [5.382093, 1.611274, 11.823187], [5.382842, 4.758201, 10.801029], [3.705478, 2.63605, 9.721995], [5.380659, 0.536125, 8.659902], [5.380609, 3.772383, 7.680072], [3.75178, 1.719353, 6.687203], [6.943622, 4.862252, 5.402901], [7.023684, 8.158856, 15.026899], [8.681355, 6.332248, 16.461632], [8.686298, 9.383138, 17.201727], [7.032133, 7.374482, 18.386558], [5.380266, 5.222827, 19.394062], [8.687467, 8.327494, 1.098184], [7.031982, 6.224163, 2.145269], [7.02285, 9.382489, 3.135601], [8.657418, 7.316251, 4.196363], [5.378435, 5.781171, 13.869231], [8.686408, 8.904113, 12.816884], [7.035252, 6.849271, 11.830641], [7.036267, 9.993974, 10.762386], [5.38121, 7.910924, 9.681936], [7.04699, 5.758953, 8.729253], [7.035454, 8.990989, 7.505024], [5.379975, 6.841299, 6.810468], [8.688561, 10.174089, 5.340678], [8.689697, 2.927821, 15.030557], [10.337801, 1.102581, 16.453003], [10.33586, 4.16866, 17.208219], [8.688994, 2.157664, 18.367835], [7.036823, -0.017317, 19.352017], [10.33766, 3.130785, 1.081668], [8.713961, 0.995071, 2.084423], [8.684769, 4.179958, 3.138735], [10.341322, 2.096984, 4.149358], [7.031314, 0.539962, 13.861291], [0.42494, 3.674611, 12.832658], [8.690113, 1.604833, 11.828134], [8.6918, 4.756145, 10.803308], [7.056743, 2.636487, 9.721718], [8.680625, 0.507899, 8.663871], [8.715911, 3.753328, 7.571414], [7.009527, 1.720459, 6.687637], [0.426103, 4.974134, 5.358192], [0.426247, 8.151026, 15.026339], [2.074779, 6.327164, 16.461092], [2.072463, 9.382618, 17.202612], [0.42185, 7.377719, 18.390879], [8.688608, 5.228583, 19.384586], [2.073069, 8.327112, 1.098985], [10.337725, 6.240637, 2.154653], [0.422734, 9.382039, 3.129073], [2.105397, 7.312174, 4.192509], [8.686782, 5.766421, 13.8744], [2.0766, 8.906254, 12.814165], [0.423718, 6.843665, 11.831224], [0.423348, 9.976286, 10.766574], [8.683997, 7.891725, 9.685991], [0.422977, 5.738466, 8.70643], [0.421691, 8.958371, 7.510413], [8.668787, 6.792718, 6.775914], [2.067767, 10.175029, 5.34017], [5.380276, 3.072143, 5.379195]]}}, {"cell": "clean Σ5(210) tilt boundary", "k_mesh": [3, 5, 2], "energy_eV": -835308.8032134116, "stress_GPa": [[0.7953, 0.0157, -0.1755], [0.0157, 1.0416, 0.3076], [-0.1755, 0.3076, 0.9779]], "total_site_moment_bohr_magnetons": 0.0, "start_made_by": "relaxation in the learned potential PET-OMat", "start_angstrom": {"symbols": ["Ta", "Ta", "Ta", "Ta", "Ta", "Ta", "Ta", "Ta", "Ta", "Ta", "Ta", "Ta", "Ta", "Ta", "Ta", "Ta", "Ta", "Ta", "Ta", "Ta", "Ta", "Ta", "Ta", "Ta", "Ta", "Ta", "Ta", "Ta", "Ta", "Ta", "Ta", "Ta", "Ta", "Ta", "Ta", "Ta", "Ta", "Ta", "Ta", "Ta", "Ta", "Ta", "Ta", "Ta", "Ta", "Ta", "Ta", "Ta", "Ta", "Ta", "Ta", "Ta", "Ta", "Ta", "Ta", "Ta", "Ta", "Ta", "Ta", "Ta", "Ta", "Ta", "Ta", "Ta", "Ta", "Ta", "Ta", "Ta", "Ta", "Ta", "Ta", "Ta", "Ta", "Ta", "Ta", "Ta", "Ta", "Ta", "Ta", "Ta", "Ta", "Ta", "Ta", "Ta"], "cell": [[9.9156, 0.0, 0.0], [0.0, 7.390652, -0.0], [-0.110173, -1.354953, 21.16825]], "positions": [[2.331821, 5.720113, 16.46456], [0.707757, 3.437848, 17.27122], [2.367544, 1.198331, 17.72173], [0.707716, -0.966713, 18.577754], [2.358245, 4.180233, 19.387665], [0.709623, 1.94522, 20.054784], [2.362654, -0.242961, 20.779695], [0.817582, 6.259807, 0.418793], [2.470614, 4.071626, 1.143704], [0.821991, 1.836613, 1.810823], [2.47252, 6.983559, 2.620734], [0.812692, 4.818515, 3.476759], [2.47248, 2.578999, 3.927269], [0.848415, 0.296733, 4.733928], [2.388651, 2.924441, 15.149951], [0.732901, 0.554519, 15.19056], [2.448808, 5.698879, 13.828199], [0.764346, 3.420771, 13.027837], [2.407358, 1.151519, 12.613244], [0.765947, 6.351472, 11.695096], [2.420421, 4.150055, 10.894097], [0.759815, 1.866792, 10.304392], [2.41429, -0.334626, 9.503392], [0.772878, 4.865328, 8.585244], [2.41589, 2.596075, 8.170651], [0.731429, 0.317967, 7.370289], [2.447335, 5.462327, 6.007928], [0.791585, 3.092405, 6.048538], [5.637021, 5.720113, 16.46456], [4.012957, 3.437848, 17.27122], [5.672744, 1.198331, 17.72173], [4.012916, -0.966713, 18.577754], [5.663445, 4.180233, 19.387665], [4.014823, 1.94522, 20.054784], [5.667854, -0.242961, 20.779695], [4.122782, 6.259807, 0.418793], [5.775814, 4.071626, 1.143704], [4.127191, 1.836613, 1.810823], [5.77772, 6.983559, 2.620734], [4.117892, 4.818515, 3.476759], [5.77768, 2.578999, 3.927269], [4.153615, 0.296733, 4.733928], [5.693851, 2.924441, 15.149951], [4.038101, 0.554519, 15.19056], [5.754008, 5.698879, 13.828199], [4.069546, 3.420771, 13.027837], [5.712558, 1.151519, 12.613244], [4.071147, 6.351472, 11.695096], [5.725621, 4.150055, 10.894097], [4.065015, 1.866792, 10.304392], [5.71949, -0.334626, 9.503392], [4.078078, 4.865328, 8.585244], [5.72109, 2.596075, 8.170651], [4.036629, 0.317967, 7.370289], [5.752535, 5.462327, 6.007928], [4.096785, 3.092405, 6.048538], [8.942221, 5.720113, 16.46456], [7.318157, 3.437848, 17.27122], [8.977944, 1.198331, 17.72173], [7.318116, -0.966713, 18.577754], [8.968645, 4.180233, 19.387665], [7.320023, 1.94522, 20.054784], [8.973054, -0.242961, 20.779695], [7.427982, 6.259807, 0.418793], [9.081014, 4.071626, 1.143704], [7.432391, 1.836613, 1.810823], [9.08292, 6.983559, 2.620734], [7.423092, 4.818515, 3.476759], [9.08288, 2.578999, 3.927269], [7.458815, 0.296733, 4.733928], [8.999051, 2.924441, 15.149951], [7.343301, 0.554519, 15.19056], [9.059208, 5.698879, 13.828199], [7.374746, 3.420771, 13.027837], [9.017758, 1.151519, 12.613244], [7.376347, 6.351472, 11.695096], [9.030821, 4.150055, 10.894097], [7.370215, 1.866792, 10.304392], [9.02469, -0.334626, 9.503392], [7.383278, 4.865328, 8.585244], [9.02629, 2.596075, 8.170651], [7.341829, 0.317967, 7.370289], [9.057735, 5.462327, 6.007928], [7.401985, 3.092405, 6.048538]]}, "relaxed_by_dft_angstrom": {"symbols": ["Ta", "Ta", "Ta", "Ta", "Ta", "Ta", "Ta", "Ta", "Ta", "Ta", "Ta", "Ta", "Ta", "Ta", "Ta", "Ta", "Ta", "Ta", "Ta", "Ta", "Ta", "Ta", "Ta", "Ta", "Ta", "Ta", "Ta", "Ta", "Ta", "Ta", "Ta", "Ta", "Ta", "Ta", "Ta", "Ta", "Ta", "Ta", "Ta", "Ta", "Ta", "Ta", "Ta", "Ta", "Ta", "Ta", "Ta", "Ta", "Ta", "Ta", "Ta", "Ta", "Ta", "Ta", "Ta", "Ta", "Ta", "Ta", "Ta", "Ta", "Ta", "Ta", "Ta", "Ta", "Ta", "Ta", "Ta", "Ta", "Ta", "Ta", "Ta", "Ta", "Ta", "Ta", "Ta", "Ta", "Ta", "Ta", "Ta", "Ta", "Ta", "Ta", "Ta", "Ta"], "cell": [[9.9156, 0.0, 0.0], [0.0, 7.390652, 0.0], [-0.110173, -1.354953, 21.16825]], "positions": [[2.364726, 5.75536, 16.463257], [0.719216, 3.47511, 17.212908], [2.372584, 1.212873, 17.732911], [0.716067, -0.950375, 18.573926], [2.365039, 4.183487, 19.363281], [0.711628, 1.952813, 20.061091], [2.363083, -0.239271, 20.784407], [0.817154, 6.256117, 0.414081], [2.468608, 4.064034, 1.137398], [0.815198, 1.833359, 1.835207], [2.464169, 6.967221, 2.624562], [0.807653, 4.803973, 3.465577], [2.461021, 2.541736, 3.985581], [0.815511, 0.261486, 4.735232], [2.391079, 2.833322, 15.153283], [0.73687, 0.506057, 15.173899], [2.424393, 5.732761, 13.83112], [0.758031, 3.450797, 13.090516], [2.407962, 1.176406, 12.5863], [0.762352, 6.370511, 11.702015], [2.417459, 4.134384, 10.928939], [0.762777, 1.882463, 10.269549], [2.417885, -0.353665, 9.496474], [0.772275, 4.84044, 8.612188], [2.422205, 2.56605, 8.107973], [0.755844, 0.284086, 7.367368], [2.443366, 5.51079, 6.024589], [0.789157, 3.183525, 6.045205], [5.669926, 5.75536, 16.463257], [4.024416, 3.47511, 17.212908], [5.677784, 1.212873, 17.732911], [4.021267, -0.950375, 18.573926], [5.670239, 4.183487, 19.363281], [4.016828, 1.952813, 20.061091], [5.668283, -0.239271, 20.784407], [4.122354, 6.256117, 0.414081], [5.773808, 4.064034, 1.137398], [4.120398, 1.833359, 1.835207], [5.769369, 6.967221, 2.624562], [4.112853, 4.803973, 3.465577], [5.766221, 2.541736, 3.985581], [4.120711, 0.261486, 4.735232], [5.696279, 2.833322, 15.153283], [4.04207, 0.506057, 15.173899], [5.729593, 5.732761, 13.83112], [4.063231, 3.450797, 13.090516], [5.713162, 1.176406, 12.5863], [4.067552, 6.370511, 11.702015], [5.722659, 4.134384, 10.928939], [4.067977, 1.882463, 10.269549], [5.723085, -0.353665, 9.496474], [4.077475, 4.84044, 8.612188], [5.727405, 2.56605, 8.107973], [4.061044, 0.284086, 7.367368], [5.748566, 5.51079, 6.024589], [4.094357, 3.183525, 6.045205], [8.975126, 5.75536, 16.463257], [7.329616, 3.47511, 17.212908], [8.982984, 1.212873, 17.732911], [7.326467, -0.950375, 18.573926], [8.975439, 4.183487, 19.363281], [7.322028, 1.952813, 20.061091], [8.973483, -0.239271, 20.784407], [7.427554, 6.256117, 0.414081], [9.079008, 4.064034, 1.137398], [7.425598, 1.833359, 1.835207], [9.074569, 6.967221, 2.624562], [7.418053, 4.803973, 3.465577], [9.071421, 2.541736, 3.985581], [7.425911, 0.261486, 4.735232], [9.001479, 2.833322, 15.153283], [7.34727, 0.506057, 15.173899], [9.034793, 5.732761, 13.83112], [7.368431, 3.450797, 13.090516], [9.018362, 1.176406, 12.5863], [7.372752, 6.370511, 11.702015], [9.027859, 4.134384, 10.928939], [7.373177, 1.882463, 10.269549], [9.028285, -0.353665, 9.496474], [7.382675, 4.84044, 8.612188], [9.032605, 2.56605, 8.107973], [7.366244, 0.284086, 7.367368], [9.053766, 5.51079, 6.024589], [7.399557, 3.183525, 6.045205]]}}, {"cell": "Σ5(210) tilt boundary with one B", "site": "interstitial, 8 neighbours at 2.37–2.45 Å and the next at 3.21", "energy_from_the_grain_eV": -2.51, "k_mesh": [3, 5, 2], "energy_eV": -835467.9249810318, "stress_GPa": [[0.3672, 0.0025, -0.2166], [0.0025, 0.8887, 0.3109], [-0.2166, 0.3109, 0.0798]], "total_site_moment_bohr_magnetons": 0.0, "start_made_by": "relaxation in the learned potential PET-OMat", "start_angstrom": {"symbols": ["Ta", "Ta", "Ta", "Ta", "Ta", "Ta", "Ta", "Ta", "Ta", "Ta", "Ta", "Ta", "Ta", "Ta", "Ta", "Ta", "Ta", "Ta", "Ta", "Ta", "Ta", "Ta", "Ta", "Ta", "Ta", "Ta", "Ta", "Ta", "Ta", "Ta", "Ta", "Ta", "Ta", "Ta", "Ta", "Ta", "Ta", "Ta", "Ta", "Ta", "Ta", "Ta", "Ta", "Ta", "Ta", "Ta", "Ta", "Ta", "Ta", "Ta", "Ta", "Ta", "Ta", "Ta", "Ta", "Ta", "Ta", "Ta", "Ta", "Ta", "Ta", "Ta", "Ta", "Ta", "Ta", "Ta", "Ta", "Ta", "Ta", "Ta", "Ta", "Ta", "Ta", "Ta", "Ta", "Ta", "Ta", "Ta", "Ta", "Ta", "Ta", "Ta", "Ta", "Ta", "B"], "cell": [[9.9156, 0.0, 0.0], [0.0, 7.390652, 0.0], [-0.110173, -1.354953, 21.16825]], "positions": [[2.347644, 5.747605, 16.468534], [0.710617, 3.469296, 17.215421], [2.364951, 1.208715, 17.736572], [0.703855, -0.952783, 18.570485], [2.351335, 4.179384, 19.361012], [0.697906, 1.949233, 20.058623], [2.348869, -0.240211, 20.777174], [0.800621, 6.251965, 0.401615], [2.452111, 4.063155, 1.133329], [0.801246, 1.827779, 1.81655], [2.454917, 6.97027, 2.592821], [0.799373, 4.82291, 3.455109], [2.437701, 2.556311, 3.989332], [0.788131, 0.294496, 4.71369], [2.395504, 2.822517, 15.16181], [0.74147, 0.493748, 15.187671], [2.455032, 5.721619, 13.847313], [0.776738, 3.443428, 13.102038], [2.428288, 1.170069, 12.605775], [0.783532, 6.364035, 11.7295], [2.438085, 4.131078, 10.944176], [0.797411, 1.870359, 10.304118], [2.454296, -0.355359, 9.538713], [0.789491, 4.856023, 8.62904], [2.448601, 2.577517, 8.116868], [0.838777, 0.308078, 7.406548], [2.451008, 5.542169, 6.035444], [0.762761, 3.2201, 6.053655], [5.651415, 5.74773, 16.46819], [4.01547, 3.469796, 17.215386], [5.669839, 1.208728, 17.736411], [4.009069, -0.952121, 18.571708], [5.656499, 4.179313, 19.360993], [4.003018, 1.950701, 20.058832], [5.651041, -0.24031, 20.77724], [4.106319, 6.25361, 0.404411], [5.757821, 4.063019, 1.133212], [4.099699, 1.839357, 1.831243], [5.737142, 6.96986, 2.593235], [4.09978, 4.811808, 3.462147], [5.745195, 2.554197, 3.991036], [4.069469, 0.284008, 4.729275], [5.701156, 2.823476, 15.16189], [4.046503, 0.495289, 15.185098], [5.760865, 5.721946, 13.847188], [4.082473, 3.446039, 13.102775], [5.72775, 1.170666, 12.605453], [4.089144, 6.366127, 11.724529], [5.745749, 4.131028, 10.944126], [4.094297, 1.885789, 10.28616], [5.738247, -0.354858, 9.536562], [4.094313, 4.844834, 8.632109], [5.756196, 2.578782, 8.116173], [4.118654, 0.307811, 7.387073], [5.740246, 5.542162, 6.036699], [4.095774, 3.208028, 6.053166], [8.956922, 5.74732, 16.468659], [7.320402, 3.469115, 17.215325], [8.975074, 1.208326, 17.736086], [7.314103, -0.952816, 18.570712], [8.961664, 4.178794, 19.358859], [7.307982, 1.949106, 20.058695], [8.957877, -0.242886, 20.773094], [7.411851, 6.25191, 0.401509], [9.062836, 4.060317, 1.135008], [7.396732, 1.827443, 1.816976], [9.053637, 6.956221, 2.590739], [7.398531, 4.821561, 3.455156], [9.050061, 2.529874, 3.96318], [7.354407, 0.293058, 4.711385], [9.006368, 2.821862, 15.162775], [7.350979, 0.495086, 15.186792], [9.065986, 5.72159, 13.850221], [7.388166, 3.443705, 13.102392], [9.03524, 1.166021, 12.612173], [7.393816, 6.364227, 11.728595], [9.049898, 4.128772, 10.939601], [7.390213, 1.871023, 10.303121], [9.053395, -0.367706, 9.542125], [7.398989, 4.856976, 8.629253], [9.060166, 2.541782, 8.146372], [7.399693, 0.309735, 7.403898], [9.05432, 5.575299, 5.995071], [7.432576, 3.223015, 6.053257], [9.056986, 1.403668, 6.057871]]}, "relaxed_by_dft_angstrom": {"symbols": ["Ta", "Ta", "Ta", "Ta", "Ta", "Ta", "Ta", "Ta", "Ta", "Ta", "Ta", "Ta", "Ta", "Ta", "Ta", "Ta", "Ta", "Ta", "Ta", "Ta", "Ta", "Ta", "Ta", "Ta", "Ta", "Ta", "Ta", "Ta", "Ta", "Ta", "Ta", "Ta", "Ta", "Ta", "Ta", "Ta", "Ta", "Ta", "Ta", "Ta", "Ta", "Ta", "Ta", "Ta", "Ta", "Ta", "Ta", "Ta", "Ta", "Ta", "Ta", "Ta", "Ta", "Ta", "Ta", "Ta", "Ta", "Ta", "Ta", "Ta", "Ta", "Ta", "Ta", "Ta", "Ta", "Ta", "Ta", "Ta", "Ta", "Ta", "Ta", "Ta", "Ta", "Ta", "Ta", "Ta", "Ta", "Ta", "Ta", "Ta", "Ta", "Ta", "Ta", "Ta", "B"], "cell": [[9.9156, 0.0, 0.0], [0.0, 7.390652, 0.0], [-0.110173, -1.354953, 21.16825]], "positions": [[2.361784, 5.743019, 16.470956], [0.718149, 3.464354, 17.215751], [2.37362, 1.203517, 17.73376], [0.715618, -0.960325, 18.574163], [2.366477, 4.176129, 19.360705], [0.711996, 1.948633, 20.057397], [2.36701, -0.243967, 20.776334], [0.819169, 6.253516, 0.403342], [2.466839, 4.064673, 1.131118], [0.832155, 1.820495, 1.796276], [2.471754, 6.973751, 2.602299], [0.808338, 4.832011, 3.458133], [2.461584, 2.575038, 3.981548], [0.833273, 0.326673, 4.71706], [2.392448, 2.821884, 15.165145], [0.739167, 0.496679, 15.169696], [2.425951, 5.71471, 13.846772], [0.763803, 3.434727, 13.105681], [2.420281, 1.16474, 12.597288], [0.766707, 6.361661, 11.72796], [2.422504, 4.129695, 10.955126], [0.790952, 1.867307, 10.31026], [2.437087, -0.35548, 9.532808], [0.78025, 4.858062, 8.643068], [2.437476, 2.59527, 8.118088], [0.808981, 0.341739, 7.410155], [2.439421, 5.523424, 6.052644], [0.729692, 3.159744, 6.048792], [5.673338, 5.743678, 16.470636], [4.02541, 3.467566, 17.213228], [5.677236, 1.203655, 17.733285], [4.020538, -0.959603, 18.574092], [5.66644, 4.175981, 19.360131], [4.014925, 1.949913, 20.055791], [5.659404, -0.244436, 20.775379], [4.119188, 6.248798, 0.406444], [5.769314, 4.064733, 1.130208], [4.116134, 1.840326, 1.828877], [5.752188, 6.972464, 2.598178], [4.109561, 4.819504, 3.468974], [5.753235, 2.572833, 3.980237], [4.109029, 0.290037, 4.73643], [5.698518, 2.821488, 15.164767], [4.04489, 0.495814, 15.174281], [5.723238, 5.714182, 13.846344], [4.065356, 3.435379, 13.110163], [5.71081, 1.165188, 12.596064], [4.071479, 6.360784, 11.722443], [5.725859, 4.12949, 10.954322], [4.075626, 1.885993, 10.279864], [5.7198, -0.354371, 9.52903], [4.082124, 4.844713, 8.630283], [5.73067, 2.596725, 8.117005], [4.081028, 0.305861, 7.383283], [5.752189, 5.523618, 6.054621], [4.09582, 3.212119, 6.048934], [8.975409, 5.745557, 16.471601], [7.332683, 3.464746, 17.215188], [8.983132, 1.203144, 17.733179], [7.325579, -0.960448, 18.573714], [8.974162, 4.173537, 19.360746], [7.318126, 1.948258, 20.057048], [8.971618, -0.246331, 20.768913], [7.421337, 6.252693, 0.401434], [9.076392, 4.063016, 1.13226], [7.400078, 1.819779, 1.794375], [9.07244, 6.966137, 2.579646], [7.411996, 4.830046, 3.457629], [9.066366, 2.548107, 3.892755], [7.383444, 0.321707, 4.704628], [9.00385, 2.824063, 15.159523], [7.350542, 0.496918, 15.169369], [9.032523, 5.713369, 13.849985], [7.367347, 3.434823, 13.105927], [9.022785, 1.160347, 12.607928], [7.374212, 6.36205, 11.726514], [9.031374, 4.127452, 10.953908], [7.360389, 1.867817, 10.30854], [9.033612, -0.360545, 9.548128], [7.383228, 4.859985, 8.641991], [9.040981, 2.578235, 8.201454], [7.355002, 0.34567, 7.397812], [9.053664, 5.591737, 6.057401], [7.461293, 3.159662, 6.045144], [9.052887, 1.407082, 6.051796]]}}], "run_times": ["r²SCAN equation of state in the DFT code (1 atoms): 13 s on 16 vCPUs (Intel Xeon).", "vibrations with the learned potential PET-OMat (128 atoms): 99 s on 16 vCPUs (AMD EPYC).", "search for sites, and vibrations, with the learned potential PET-OMat, 4 runs (80 to 128 atoms): 132 to 168 s each on 16 vCPUs (AMD EPYC, Intel Xeon).", "r²SCAN relaxation, 10 runs (80 to 129 atoms): 41 to 2,716 s each on 16 vCPUs (AMD EPYC, Intel Xeon).", "search for the boundary's structure with the learned potential PET-OMat, 3 runs (80 to 108 atoms): 35 to 61 s each on 16 vCPUs (AMD EPYC)."]}